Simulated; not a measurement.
{"material": "Pd in Pt at 650 K", "family": "solutes at the grain boundaries of a chip's metals", "design": {"metal": "Pt", "solute": "Pd", "kelvin": 650}, "subject": "A solute's segregation to high-angle grain boundaries of a metal", "method": "The DFT code: r²SCAN with PAW at 420 eV and Gaussian smearing of 0.2 eV, extrapolated to none, with spin where the host is Ni, and a starting spin on solutes that may keep one. One solute lies in a cube of 108 atoms, or at one of three high-angle boundaries in a periodic bicrystal of 88 to 100. The learned potential PET-OMat (or PET-MAD, for O and F in Ni) picks up to four sites at each, and DFT relaxes them. The boundaries' widths, the harmonic vibrations and the thermal expansion come from such a potential. White and Coghlan's isotherm combines the sites. Each energy is corrected, from DFT's stress, for the strain that the cell would release if the grain could swell or the boundary widen. The boundary's stiffness is the potential's.", "check_against_measurements": {"summary": "Fourteen pairs, eleven in Cu or Ni and one each in Al, Pt and Nb, were compared with tracer diffusion, Auger spectra, microanalysis and boundary energies (among them Divinski and co-workers' on Ag, Bi, Ge and Ni in Cu), whose methods can differ by 0.3 eV, and by 0.9 for Fe in Cu. The change between two solutes, which was tested only in Cu and Ni, was 0.28 eV off, against 0.46 for predicting no change (in Cu alone, 0.27 against 0.34), with 17 of 18 large changes in the right direction, and our values were on average 0.2 eV too strong, and up to 0.5, or 0.7 for Co in Nb, a metal that isn't offered because one of our boundaries in it is unsound. The measured values were about 0.6 of ours, so the error grows with the strength, and none stronger than −1.1 eV was checked outside Fe. In Fe, which isn't offered, ten pairs did worse than predicting no change (0.55 against 0.35). Six more pairs, whose measurements are probably only bounds, came out 0.2 to 0.7 eV stronger than those, and nothing checks a solute in Ag, the deepest site or the added volume. The clean boundaries' energies, which the reports print, failed a check against hot metals (0.92 J/m² in Cu, against 0.63).", "properties": {"free energy of segregation to the boundaries": {"bar": "missed, with an error in a change of 0.28 eV on the fourteen pairs that we picked after seeing the measurements and before calculating, which is just at the bar and beats the 0.46 of predicting no change, and of 0.47 eV, with 12 of 18 large changes in the right direction, under the rules as first written, where predicting no change gives 0.39", "least_change_taken_as_resolved": "0.55 eV"}}, "failed": {"a clean boundary's energy": "an error in a change of 0.60 in the logarithm, against a bar of 0.30 and 0.50 for predicting no change"}}, "limits": "Three ordered boundaries stand for a polycrystal's. The sites fill independently, so solutes neither attract nor repel one another, beyond their own images 7 to 10 Å away. Whether the solute would dissolve or precipitate isn't tested. A site is set aside if the boundary rebuilds around it and stays so without the solute. In the small cell one grain can slide about 1 Å towards a solute. Such sites are kept, and their number is rough. A solute with no preference comes out near −0.05 eV, since the sites that are counted can make several monolayers. A solute with spin starts from one state in each cell, and no lower one is sought. In test cells of non-magnetic metals, of which only Cu's had a grain boundary, other starts lowered none by more than 0.13 eV, except Co in Au (0.7 eV).", "values": [{"property": "volume that one dissolved atom adds", "value": -0.528, "unit": "Å³"}, {"property": "free energy of segregation to the boundaries", "value": -0.023, "unit": "eV"}, {"property": "segregation energy at the deepest site that was calculated", "value": -0.053, "unit": "eV"}], "free_energy_of_segregation_eV_by_kelvin": {"400": -0.02, "500": -0.021, "600": -0.022, "700": -0.024, "800": -0.025, "900": -0.027}, "report": "Pt is fcc here, with a = 3.940 Å and a bulk modulus of 272 GPa.\nIn the grain, Pd (in place of one Pt, 12 neighbours at 2.78 Å and the next at 3.93) changes the volume by -0.53 Å³, or -3% of one Pt atom's. The learned potential PET-OMat relaxed that cell, and r²SCAN's forces on it were too small to ask for a further step.\nThe energy to move one Pd from the grain to each site, without vibrations, so that a negative one attracts it. The learned potential PET-OMat picked and first relaxed these sites, and r²SCAN in the DFT code relaxed them further wherever its forces asked for that. A site's number names a place in that clean boundary, and is the same for every solute in this metal. Its count can take in other sites that are nearly alike.\n  Σ5(210) tilt, clean 0.95 J/m² at 0 K:\n    -0.05 eV, counted as 5.8 sites/nm² (in place of one Pt, 0.1 Å from site 4, 11 neighbours at 2.71–2.97 Å and the next at 3.59)\n    -0.04 eV, counted as 5.8 sites/nm² (in place of one Pt, 0.0 Å from site 3, 12 neighbours at 2.84–3.01 Å and the next at 3.84)\n    +0.01 eV, counted as 17.3 sites/nm² (in place of one Pt, 0.0 Å from site 9, with like sites only 2.76 Å apart, 12 neighbours at 2.66–2.86 Å and the next at 3.94)\n  Σ9(221) tilt, clean 0.64 J/m² at 0 K:\n    -0.04 eV, counted as 4.3 sites/nm² (in place of one Pt, 0.0 Å from site 8, with like sites only 2.78 Å apart, 12 neighbours at 2.73–2.85 Å and the next at 3.90)\n    +0.02 eV, counted as 12.9 sites/nm² (in place of one Pt, 0.0 Å from site 5, with like sites only 2.76 Å apart, 12 neighbours at 2.75–2.91 Å and the next at 3.80)\n    +0.04 eV, counted as 8.6 sites/nm² (in place of one Pt, 0.1 Å from site 3, with like sites only 2.79 Å apart, 10 neighbours at 2.62–2.83 Å and the next at 3.38)\n  Σ5(100) twist, clean 0.62 J/m² at 0 K:\n    -0.02 eV, counted as 5.2 sites/nm² (in place of one Pt, 0.0 Å from site 2, 12 neighbours at 2.81–2.95 Å and the next at 3.89)\n    -0.01 eV, counted as 20.6 sites/nm² (in place of one Pt, 0.0 Å from site 3, with like sites only 2.73 Å apart, 12 neighbours at 2.73–2.96 Å and the next at 3.85)\n    +0.05 eV, counted as 2.6 sites/nm² (in place of one Pt, 0.0 Å from site 4, 12 neighbours at 2.76 Å and the next at 3.95)\nTo the three boundaries together, at 650 K and a quarter of a monolayer, the free energy of segregation is -0.02 eV. It would be -0.05 without the vibrations and thermal expansion, which are the learned potential's, on the structures that it relaxed.", "cells": [{"cell": "clean grain", "k_mesh": [6, 6, 6], "energy_eV": -1353972.806777636, "stress_GPa": [[-0.2623, 0.0, -0.0], [0.0, -0.2623, 0.0], [-0.0, 0.0, -0.2623]], "total_site_moment_bohr_magnetons": 0.0, "start_made_by": "the ideal lattice", "start_angstrom": {"symbols": ["Pt", "Pt", "Pt", "Pt", "Pt", "Pt", "Pt", "Pt", "Pt", "Pt", "Pt", "Pt", "Pt", "Pt", "Pt", "Pt", "Pt", "Pt", "Pt", "Pt", "Pt", "Pt", "Pt", "Pt", "Pt", "Pt", "Pt", "Pt", "Pt", "Pt", "Pt", "Pt", "Pt", "Pt", "Pt", "Pt", "Pt", "Pt", "Pt", "Pt", "Pt", "Pt", "Pt", "Pt", "Pt", "Pt", "Pt", "Pt", "Pt", "Pt", "Pt", "Pt", "Pt", "Pt", "Pt", "Pt", "Pt", "Pt", "Pt", "Pt", "Pt", "Pt", "Pt", "Pt", "Pt", "Pt", "Pt", "Pt", "Pt", "Pt", "Pt", "Pt", "Pt", "Pt", "Pt", "Pt", "Pt", "Pt", "Pt", "Pt", "Pt", "Pt", "Pt", "Pt", "Pt", "Pt", "Pt", "Pt", "Pt", "Pt", "Pt", "Pt", "Pt", "Pt", "Pt", "Pt", "Pt", "Pt", "Pt", "Pt", "Pt", "Pt", "Pt", "Pt", "Pt", "Pt", "Pt", "Pt"], "cell": [[11.8194, 0.0, 0.0], [0.0, 11.8194, 0.0], [0.0, 0.0, 11.8194]], "positions": [[0.0, 0.0, 0.0], [0.0, 1.9699, 1.9699], [1.9699, 0.0, 1.9699], [1.9699, 1.9699, 0.0], [0.0, 0.0, 3.9398], [0.0, 1.9699, 5.9097], [1.9699, 0.0, 5.9097], [1.9699, 1.9699, 3.9398], [0.0, 0.0, 7.8796], [0.0, 1.9699, 9.8495], [1.9699, 0.0, 9.8495], [1.9699, 1.9699, 7.8796], [0.0, 3.9398, 0.0], [0.0, 5.9097, 1.9699], [1.9699, 3.9398, 1.9699], [1.9699, 5.9097, 0.0], [0.0, 3.9398, 3.9398], [0.0, 5.9097, 5.9097], [1.9699, 3.9398, 5.9097], [1.9699, 5.9097, 3.9398], [0.0, 3.9398, 7.8796], [0.0, 5.9097, 9.8495], [1.9699, 3.9398, 9.8495], [1.9699, 5.9097, 7.8796], [0.0, 7.8796, 0.0], [0.0, 9.8495, 1.9699], [1.9699, 7.8796, 1.9699], [1.9699, 9.8495, 0.0], [0.0, 7.8796, 3.9398], [0.0, 9.8495, 5.9097], [1.9699, 7.8796, 5.9097], [1.9699, 9.8495, 3.9398], [0.0, 7.8796, 7.8796], [0.0, 9.8495, 9.8495], [1.9699, 7.8796, 9.8495], [1.9699, 9.8495, 7.8796], [3.9398, 0.0, 0.0], [3.9398, 1.9699, 1.9699], [5.9097, 0.0, 1.9699], [5.9097, 1.9699, 0.0], [3.9398, 0.0, 3.9398], [3.9398, 1.9699, 5.9097], [5.9097, 0.0, 5.9097], [5.9097, 1.9699, 3.9398], [3.9398, 0.0, 7.8796], [3.9398, 1.9699, 9.8495], [5.9097, 0.0, 9.8495], [5.9097, 1.9699, 7.8796], [3.9398, 3.9398, 0.0], [3.9398, 5.9097, 1.9699], [5.9097, 3.9398, 1.9699], [5.9097, 5.9097, 0.0], [3.9398, 3.9398, 3.9398], [3.9398, 5.9097, 5.9097], [5.9097, 3.9398, 5.9097], [5.9097, 5.9097, 3.9398], [3.9398, 3.9398, 7.8796], [3.9398, 5.9097, 9.8495], [5.9097, 3.9398, 9.8495], [5.9097, 5.9097, 7.8796], [3.9398, 7.8796, 0.0], [3.9398, 9.8495, 1.9699], [5.9097, 7.8796, 1.9699], [5.9097, 9.8495, 0.0], [3.9398, 7.8796, 3.9398], [3.9398, 9.8495, 5.9097], [5.9097, 7.8796, 5.9097], [5.9097, 9.8495, 3.9398], [3.9398, 7.8796, 7.8796], [3.9398, 9.8495, 9.8495], [5.9097, 7.8796, 9.8495], [5.9097, 9.8495, 7.8796], [7.8796, 0.0, 0.0], [7.8796, 1.9699, 1.9699], [9.8495, 0.0, 1.9699], [9.8495, 1.9699, 0.0], [7.8796, 0.0, 3.9398], [7.8796, 1.9699, 5.9097], [9.8495, 0.0, 5.9097], [9.8495, 1.9699, 3.9398], [7.8796, 0.0, 7.8796], [7.8796, 1.9699, 9.8495], [9.8495, 0.0, 9.8495], [9.8495, 1.9699, 7.8796], [7.8796, 3.9398, 0.0], [7.8796, 5.9097, 1.9699], [9.8495, 3.9398, 1.9699], [9.8495, 5.9097, 0.0], [7.8796, 3.9398, 3.9398], [7.8796, 5.9097, 5.9097], [9.8495, 3.9398, 5.9097], [9.8495, 5.9097, 3.9398], [7.8796, 3.9398, 7.8796], [7.8796, 5.9097, 9.8495], [9.8495, 3.9398, 9.8495], [9.8495, 5.9097, 7.8796], [7.8796, 7.8796, 0.0], [7.8796, 9.8495, 1.9699], [9.8495, 7.8796, 1.9699], [9.8495, 9.8495, 0.0], [7.8796, 7.8796, 3.9398], [7.8796, 9.8495, 5.9097], [9.8495, 7.8796, 5.9097], [9.8495, 9.8495, 3.9398], [7.8796, 7.8796, 7.8796], [7.8796, 9.8495, 9.8495], [9.8495, 7.8796, 9.8495], [9.8495, 9.8495, 7.8796]]}, "relaxed_by_dft_angstrom": {"symbols": ["Pt", "Pt", "Pt", "Pt", "Pt", "Pt", "Pt", "Pt", "Pt", "Pt", "Pt", "Pt", "Pt", "Pt", "Pt", "Pt", "Pt", "Pt", "Pt", "Pt", "Pt", "Pt", "Pt", "Pt", "Pt", "Pt", "Pt", "Pt", "Pt", "Pt", "Pt", "Pt", "Pt", "Pt", "Pt", "Pt", "Pt", "Pt", "Pt", "Pt", "Pt", "Pt", "Pt", "Pt", "Pt", "Pt", "Pt", "Pt", "Pt", "Pt", "Pt", "Pt", "Pt", "Pt", "Pt", "Pt", "Pt", "Pt", "Pt", "Pt", "Pt", "Pt", "Pt", "Pt", "Pt", "Pt", "Pt", "Pt", "Pt", "Pt", "Pt", "Pt", "Pt", "Pt", "Pt", "Pt", "Pt", "Pt", "Pt", "Pt", "Pt", "Pt", "Pt", "Pt", "Pt", "Pt", "Pt", "Pt", "Pt", "Pt", "Pt", "Pt", "Pt", "Pt", "Pt", "Pt", "Pt", "Pt", "Pt", "Pt", "Pt", "Pt", "Pt", "Pt", "Pt", "Pt", "Pt", "Pt"], "cell": [[11.8194, 0.0, 0.0], [0.0, 11.8194, 0.0], [0.0, 0.0, 11.8194]], "positions": [[-0.0, -0.0, -0.0], [-0.0, 1.9699, 1.9699], [1.9699, -0.0, 1.9699], [1.9699, 1.9699, -0.0], [-0.0, -0.0, 3.9398], [-0.0, 1.9699, 5.9097], [1.9699, -0.0, 5.9097], [1.9699, 1.9699, 3.9398], [-0.0, -0.0, 7.8796], [-0.0, 1.9699, 9.8495], [1.9699, -0.0, 9.8495], [1.9699, 1.9699, 7.8796], [-0.0, 3.9398, -0.0], [-0.0, 5.9097, 1.9699], [1.9699, 3.9398, 1.9699], [1.9699, 5.9097, -0.0], [-0.0, 3.9398, 3.9398], [-0.0, 5.9097, 5.9097], [1.9699, 3.9398, 5.9097], [1.9699, 5.9097, 3.9398], [-0.0, 3.9398, 7.8796], [-0.0, 5.9097, 9.8495], [1.9699, 3.9398, 9.8495], [1.9699, 5.9097, 7.8796], [-0.0, 7.8796, -0.0], [-0.0, 9.8495, 1.9699], [1.9699, 7.8796, 1.9699], [1.9699, 9.8495, -0.0], [-0.0, 7.8796, 3.9398], [-0.0, 9.8495, 5.9097], [1.9699, 7.8796, 5.9097], [1.9699, 9.8495, 3.9398], [-0.0, 7.8796, 7.8796], [-0.0, 9.8495, 9.8495], [1.9699, 7.8796, 9.8495], [1.9699, 9.8495, 7.8796], [3.9398, -0.0, -0.0], [3.9398, 1.9699, 1.9699], [5.9097, -0.0, 1.9699], [5.9097, 1.9699, -0.0], [3.9398, -0.0, 3.9398], [3.9398, 1.9699, 5.9097], [5.9097, -0.0, 5.9097], [5.9097, 1.9699, 3.9398], [3.9398, -0.0, 7.8796], [3.9398, 1.9699, 9.8495], [5.9097, -0.0, 9.8495], [5.9097, 1.9699, 7.8796], [3.9398, 3.9398, -0.0], [3.9398, 5.9097, 1.9699], [5.9097, 3.9398, 1.9699], [5.9097, 5.9097, -0.0], [3.9398, 3.9398, 3.9398], [3.9398, 5.9097, 5.9097], [5.9097, 3.9398, 5.9097], [5.9097, 5.9097, 3.9398], [3.9398, 3.9398, 7.8796], [3.9398, 5.9097, 9.8495], [5.9097, 3.9398, 9.8495], [5.9097, 5.9097, 7.8796], [3.9398, 7.8796, -0.0], [3.9398, 9.8495, 1.9699], [5.9097, 7.8796, 1.9699], [5.9097, 9.8495, -0.0], [3.9398, 7.8796, 3.9398], [3.9398, 9.8495, 5.9097], [5.9097, 7.8796, 5.9097], [5.9097, 9.8495, 3.9398], [3.9398, 7.8796, 7.8796], [3.9398, 9.8495, 9.8495], [5.9097, 7.8796, 9.8495], [5.9097, 9.8495, 7.8796], [7.8796, -0.0, -0.0], [7.8796, 1.9699, 1.9699], [9.8495, -0.0, 1.9699], [9.8495, 1.9699, -0.0], [7.8796, -0.0, 3.9398], [7.8796, 1.9699, 5.9097], [9.8495, -0.0, 5.9097], [9.8495, 1.9699, 3.9398], [7.8796, -0.0, 7.8796], [7.8796, 1.9699, 9.8495], [9.8495, -0.0, 9.8495], [9.8495, 1.9699, 7.8796], [7.8796, 3.9398, -0.0], [7.8796, 5.9097, 1.9699], [9.8495, 3.9398, 1.9699], [9.8495, 5.9097, -0.0], [7.8796, 3.9398, 3.9398], [7.8796, 5.9097, 5.9097], [9.8495, 3.9398, 5.9097], [9.8495, 5.9097, 3.9398], [7.8796, 3.9398, 7.8796], [7.8796, 5.9097, 9.8495], [9.8495, 3.9398, 9.8495], [9.8495, 5.9097, 7.8796], [7.8796, 7.8796, -0.0], [7.8796, 9.8495, 1.9699], [9.8495, 7.8796, 1.9699], [9.8495, 9.8495, -0.0], [7.8796, 7.8796, 3.9398], [7.8796, 9.8495, 5.9097], [9.8495, 7.8796, 5.9097], [9.8495, 9.8495, 3.9398], [7.8796, 7.8796, 7.8796], [7.8796, 9.8495, 9.8495], [9.8495, 7.8796, 9.8495], [9.8495, 9.8495, 7.8796]]}}, {"cell": "grain with one Pd", "site": "in place of one Pt, 12 neighbours at 2.78 Å and the next at 3.93", "energy_from_the_grain_eV": 0.0, "k_mesh": [6, 6, 6], "energy_eV": -1348421.8850664438, "stress_GPa": [[-0.1755, -0.0, 0.0], [-0.0, -0.1755, -0.0], [0.0, -0.0, -0.1755]], "total_site_moment_bohr_magnetons": 0.0, "start_made_by": "relaxation in the learned potential PET-OMat", "start_angstrom": {"symbols": ["Pd", "Pt", "Pt", "Pt", "Pt", "Pt", "Pt", "Pt", "Pt", "Pt", "Pt", "Pt", "Pt", "Pt", "Pt", "Pt", "Pt", "Pt", "Pt", "Pt", "Pt", "Pt", "Pt", "Pt", "Pt", "Pt", "Pt", "Pt", "Pt", "Pt", "Pt", "Pt", "Pt", "Pt", "Pt", "Pt", "Pt", "Pt", "Pt", "Pt", "Pt", "Pt", "Pt", "Pt", "Pt", "Pt", "Pt", "Pt", "Pt", "Pt", "Pt", "Pt", "Pt", "Pt", "Pt", "Pt", "Pt", "Pt", "Pt", "Pt", "Pt", "Pt", "Pt", "Pt", "Pt", "Pt", "Pt", "Pt", "Pt", "Pt", "Pt", "Pt", "Pt", "Pt", "Pt", "Pt", "Pt", "Pt", "Pt", "Pt", "Pt", "Pt", "Pt", "Pt", "Pt", "Pt", "Pt", "Pt", "Pt", "Pt", "Pt", "Pt", "Pt", "Pt", "Pt", "Pt", "Pt", "Pt", "Pt", "Pt", "Pt", "Pt", "Pt", "Pt", "Pt", "Pt", "Pt", "Pt"], "cell": [[11.8194, 0.0, 0.0], [0.0, 11.8194, 0.0], [0.0, 0.0, 11.8194]], "positions": [[0.001142, 0.002503, 0.005775], [0.001142, 1.9713, 1.974572], [1.969938, 0.002503, 1.974572], [1.969938, 1.9713, 0.005775], [0.001142, 0.002503, 3.939784], [0.001142, 1.971375, 5.915475], [1.970013, 0.002503, 5.915475], [1.969581, 1.970943, 3.943365], [0.001142, 0.002503, 7.891167], [0.001142, 1.9713, 9.856378], [1.969938, 0.002503, 9.856378], [1.969581, 1.970943, 7.887585], [0.001142, 3.936512, 0.005775], [0.001142, 5.912203, 1.974647], [1.969581, 3.940093, 1.974215], [1.970013, 5.912203, 0.005775], [0.001142, 3.946717, 3.949989], [0.001142, 5.912203, 5.915475], [1.972447, 3.941097, 5.915475], [1.972447, 5.912203, 3.944369], [0.001142, 3.946717, 7.880961], [0.001142, 5.912203, 9.856304], [1.969581, 3.940093, 9.856736], [1.972447, 5.912203, 7.886581], [0.001142, 7.887895, 0.005775], [0.001142, 9.853106, 1.974572], [1.969581, 7.884313, 1.974215], [1.969938, 9.853106, 0.005775], [0.001142, 7.877689, 3.949989], [0.001142, 9.853032, 5.915475], [1.972447, 7.883309, 5.915475], [1.969581, 9.853464, 3.943365], [0.001142, 7.877689, 7.880961], [0.001142, 9.853106, 9.856378], [1.969581, 7.884313, 9.856736], [1.969581, 9.853464, 7.887585], [3.93515, 0.002503, 0.005775], [3.938731, 1.970943, 1.974215], [5.910842, 0.002503, 1.974647], [5.910842, 1.971375, 0.005775], [3.945355, 0.002503, 3.949989], [3.939735, 1.973809, 5.915475], [5.910842, 0.002503, 5.915475], [5.910842, 1.973809, 3.944369], [3.945355, 0.002503, 7.880961], [3.938731, 1.970943, 9.856736], [5.910842, 0.002503, 9.856304], [5.910842, 1.973809, 7.886581], [3.945355, 3.946717, 0.005775], [3.939735, 5.912203, 1.977081], [5.910842, 3.941097, 1.977081], [5.910842, 5.912203, 0.005775], [3.940006, 3.941368, 3.94464], [3.941104, 5.912203, 5.915475], [5.910842, 3.942466, 5.915475], [5.910842, 5.912203, 3.945738], [3.940006, 3.941368, 7.88631], [3.939735, 5.912203, 9.853869], [5.910842, 3.941097, 9.853869], [5.910842, 5.912203, 7.885212], [3.945355, 7.877689, 0.005775], [3.938731, 9.853464, 1.974215], [5.910842, 7.883309, 1.977081], [5.910842, 9.853032, 0.005775], [3.940006, 7.883038, 3.94464], [3.939735, 9.850597, 5.915475], [5.910842, 7.88194, 5.915475], [5.910842, 9.850597, 3.944369], [3.940006, 7.883038, 7.88631], [3.938731, 9.853464, 9.856736], [5.910842, 7.883309, 9.853869], [5.910842, 9.850597, 7.886581], [7.886533, 0.002503, 0.005775], [7.882952, 1.970943, 1.974215], [9.851745, 0.002503, 1.974572], [9.851745, 1.9713, 0.005775], [7.876328, 0.002503, 3.949989], [7.881948, 1.973809, 5.915475], [9.85167, 0.002503, 5.915475], [9.852102, 1.970943, 3.943365], [7.876328, 0.002503, 7.880961], [7.882952, 1.970943, 9.856736], [9.851745, 0.002503, 9.856378], [9.852102, 1.970943, 7.887585], [7.876328, 3.946717, 0.005775], [7.881948, 5.912203, 1.977081], [9.852102, 3.940093, 1.974215], [9.85167, 5.912203, 0.005775], [7.881677, 3.941368, 3.94464], [7.880579, 5.912203, 5.915475], [9.849236, 3.941097, 5.915475], [9.849236, 5.912203, 3.944369], [7.881677, 3.941368, 7.88631], [7.881948, 5.912203, 9.853869], [9.852102, 3.940093, 9.856736], [9.849236, 5.912203, 7.886581], [7.876328, 7.877689, 0.005775], [7.882952, 9.853464, 1.974215], [9.852102, 7.884313, 1.974215], [9.851745, 9.853106, 0.005775], [7.881677, 7.883038, 3.94464], [7.881948, 9.850597, 5.915475], [9.849236, 7.883309, 5.915475], [9.852102, 9.853464, 3.943365], [7.881677, 7.883038, 7.88631], [7.882952, 9.853464, 9.856736], [9.852102, 7.884313, 9.856736], [9.852102, 9.853464, 7.887585]]}, "relaxed_by_dft_angstrom": {"symbols": ["Pd", "Pt", "Pt", "Pt", "Pt", "Pt", "Pt", "Pt", "Pt", "Pt", "Pt", "Pt", "Pt", "Pt", "Pt", "Pt", "Pt", "Pt", "Pt", "Pt", "Pt", "Pt", "Pt", "Pt", "Pt", "Pt", "Pt", "Pt", "Pt", "Pt", "Pt", "Pt", "Pt", "Pt", "Pt", "Pt", "Pt", "Pt", "Pt", "Pt", "Pt", "Pt", "Pt", "Pt", "Pt", "Pt", "Pt", "Pt", "Pt", "Pt", "Pt", "Pt", "Pt", "Pt", "Pt", "Pt", "Pt", "Pt", "Pt", "Pt", "Pt", "Pt", "Pt", "Pt", "Pt", "Pt", "Pt", "Pt", "Pt", "Pt", "Pt", "Pt", "Pt", "Pt", "Pt", "Pt", "Pt", "Pt", "Pt", "Pt", "Pt", "Pt", "Pt", "Pt", "Pt", "Pt", "Pt", "Pt", "Pt", "Pt", "Pt", "Pt", "Pt", "Pt", "Pt", "Pt", "Pt", "Pt", "Pt", "Pt", "Pt", "Pt", "Pt", "Pt", "Pt", "Pt", "Pt", "Pt"], "cell": [[11.8194, 0.0, 0.0], [0.0, 11.8194, 0.0], [0.0, 0.0, 11.8194]], "positions": [[0.001142, 0.002503, 0.005775], [0.001142, 1.9713, 1.974572], [1.969939, 0.002503, 1.974572], [1.969939, 1.9713, 0.005775], [0.001142, 0.002503, 3.939784], [0.001142, 1.971375, 5.915475], [1.970013, 0.002503, 5.915475], [1.969581, 1.970943, 3.943365], [0.001142, 0.002503, 7.891167], [0.001142, 1.9713, 9.856378], [1.969939, 0.002503, 9.856378], [1.969581, 1.970943, 7.887585], [0.001142, 3.936512, 0.005775], [0.001142, 5.912203, 1.974647], [1.969581, 3.940093, 1.974215], [1.970013, 5.912203, 0.005775], [0.001142, 3.946717, 3.949989], [0.001142, 5.912203, 5.915475], [1.972448, 3.941097, 5.915475], [1.972448, 5.912203, 3.944369], [0.001142, 3.946717, 7.880961], [0.001142, 5.912203, 9.856304], [1.969581, 3.940093, 9.856736], [1.972448, 5.912203, 7.886581], [0.001142, 7.887895, 0.005775], [0.001142, 9.853106, 1.974572], [1.969581, 7.884313, 1.974215], [1.969939, 9.853106, 0.005775], [0.001142, 7.877689, 3.949989], [0.001142, 9.853032, 5.915475], [1.972448, 7.883309, 5.915475], [1.969581, 9.853464, 3.943365], [0.001142, 7.877689, 7.880961], [0.001142, 9.853106, 9.856378], [1.969581, 7.884313, 9.856736], [1.969581, 9.853464, 7.887585], [3.93515, 0.002503, 0.005775], [3.938731, 1.970943, 1.974215], [5.910842, 0.002503, 1.974647], [5.910842, 1.971375, 0.005775], [3.945356, 0.002503, 3.949989], [3.939736, 1.973809, 5.915475], [5.910842, 0.002503, 5.915475], [5.910842, 1.973809, 3.944369], [3.945356, 0.002503, 7.880961], [3.938731, 1.970943, 9.856736], [5.910842, 0.002503, 9.856304], [5.910842, 1.973809, 7.886581], [3.945356, 3.946717, 0.005775], [3.939736, 5.912203, 1.977081], [5.910842, 3.941097, 1.977081], [5.910842, 5.912203, 0.005775], [3.940007, 3.941368, 3.94464], [3.941104, 5.912203, 5.915475], [5.910842, 3.942466, 5.915475], [5.910842, 5.912203, 3.945738], [3.940007, 3.941368, 7.88631], [3.939736, 5.912203, 9.853869], [5.910842, 3.941097, 9.853869], [5.910842, 5.912203, 7.885212], [3.945356, 7.877689, 0.005775], [3.938731, 9.853464, 1.974215], [5.910842, 7.883309, 1.977081], [5.910842, 9.853032, 0.005775], [3.940007, 7.883038, 3.94464], [3.939736, 9.850597, 5.915475], [5.910842, 7.88194, 5.915475], [5.910842, 9.850597, 3.944369], [3.940007, 7.883038, 7.88631], [3.938731, 9.853464, 9.856736], [5.910842, 7.883309, 9.853869], [5.910842, 9.850597, 7.886581], [7.886533, 0.002503, 0.005775], [7.882952, 1.970943, 1.974215], [9.851745, 0.002503, 1.974572], [9.851745, 1.9713, 0.005775], [7.876328, 0.002503, 3.949989], [7.881948, 1.973809, 5.915475], [9.85167, 0.002503, 5.915475], [9.852102, 1.970943, 3.943365], [7.876328, 0.002503, 7.880961], [7.882952, 1.970943, 9.856736], [9.851745, 0.002503, 9.856378], [9.852102, 1.970943, 7.887585], [7.876328, 3.946717, 0.005775], [7.881948, 5.912203, 1.977081], [9.852102, 3.940093, 1.974215], [9.85167, 5.912203, 0.005775], [7.881677, 3.941368, 3.94464], [7.880579, 5.912203, 5.915475], [9.849236, 3.941097, 5.915475], [9.849236, 5.912203, 3.944369], [7.881677, 3.941368, 7.88631], [7.881948, 5.912203, 9.853869], [9.852102, 3.940093, 9.856736], [9.849236, 5.912203, 7.886581], [7.876328, 7.877689, 0.005775], [7.882952, 9.853464, 1.974215], [9.852102, 7.884313, 1.974215], [9.851745, 9.853106, 0.005775], [7.881677, 7.883038, 3.94464], [7.881948, 9.850597, 5.915475], [9.849236, 7.883309, 5.915475], [9.852102, 9.853464, 3.943365], [7.881677, 7.883038, 7.88631], [7.882952, 9.853464, 9.856736], [9.852102, 7.884313, 9.856736], [9.852102, 9.853464, 7.887585]]}}, {"cell": "clean Σ5(210) tilt boundary", "k_mesh": [4, 4, 2], "energy_eV": -1103228.8338448205, "stress_GPa": [[5.284, 0.005, -0.0001], [0.005, 3.7323, -0.0756], [-0.0001, -0.0756, -1.5503]], "total_site_moment_bohr_magnetons": 0.0, "start_made_by": "relaxation in the learned potential PET-OMat", "start_angstrom": {"symbols": ["Pt", "Pt", "Pt", "Pt", "Pt", "Pt", "Pt", "Pt", "Pt", "Pt", "Pt", "Pt", "Pt", "Pt", "Pt", "Pt", "Pt", "Pt", "Pt", "Pt", "Pt", "Pt", "Pt", "Pt", "Pt", "Pt", "Pt", "Pt", "Pt", "Pt", "Pt", "Pt", "Pt", "Pt", "Pt", "Pt", "Pt", "Pt", "Pt", "Pt", "Pt", "Pt", "Pt", "Pt", "Pt", "Pt", "Pt", "Pt", "Pt", "Pt", "Pt", "Pt", "Pt", "Pt", "Pt", "Pt", "Pt", "Pt", "Pt", "Pt", "Pt", "Pt", "Pt", "Pt", "Pt", "Pt", "Pt", "Pt", "Pt", "Pt", "Pt", "Pt", "Pt", "Pt", "Pt", "Pt", "Pt", "Pt", "Pt", "Pt", "Pt", "Pt", "Pt", "Pt", "Pt", "Pt", "Pt", "Pt"], "cell": [[7.8796, 0.0, 0.0], [0.0, 8.809661, 0.0], [1.9699, 1.321449, 20.163874]], "positions": [[4.420425, 8.940608, 15.567156], [6.389138, 1.971275, 16.802819], [4.419363, 3.713237, 17.410833], [4.419332, 9.838997, 18.395701], [6.389177, 2.865525, 19.31274], [0.479443, 7.724606, 0.01131], [2.449308, 0.690646, 0.873755], [4.419154, 2.526835, 1.790793], [4.419123, 8.652595, 2.775661], [2.449347, 1.584896, 3.383676], [2.44816, 7.830054, 4.619339], [2.450258, 1.742711, 14.331318], [4.420389, 3.486267, 13.748027], [2.449947, 5.22453, 12.743186], [2.449637, 2.652631, 11.829232], [4.419395, 4.417099, 10.988842], [8.359043, 1.778086, 10.093247], [2.449191, 3.543902, 9.197652], [4.418948, 5.308371, 8.357262], [4.418639, 2.736472, 7.443308], [2.448196, 4.474734, 6.438467], [2.448428, 1.81346, 5.855177], [6.390325, 4.535777, 15.567156], [8.359038, 6.376106, 16.802819], [6.389263, 8.118067, 17.410833], [6.389232, 5.434167, 18.395701], [8.359077, 7.270356, 19.31274], [2.449343, 3.319776, 0.01131], [4.419208, 5.095476, 0.873755], [6.389054, 6.931665, 1.790793], [6.389023, 4.247765, 2.775661], [4.419247, 5.989726, 3.383676], [4.41806, 3.425224, 4.619339], [4.420158, 6.147541, 14.331318], [6.390289, 7.891098, 13.748027], [4.419847, 9.62936, 12.743186], [4.419537, 7.057461, 11.829232], [6.389295, 8.82193, 10.988842], [2.449343, 6.182916, 10.093247], [4.419091, 7.948732, 9.197652], [6.388848, 0.90354, 8.357262], [6.388539, 7.141302, 7.443308], [4.418096, 8.879565, 6.438467], [4.418328, 6.21829, 5.855177], [8.360225, 8.940608, 15.567156], [2.449338, 1.971275, 16.802819], [8.359163, 3.713237, 17.410833], [8.359132, 9.838997, 18.395701], [2.449377, 2.865525, 19.31274], [4.419243, 7.724606, 0.01131], [6.389108, 0.690646, 0.873755], [0.479354, 2.526835, 1.790793], [0.479323, 8.652595, 2.775661], [6.389147, 1.584896, 3.383676], [6.38796, 7.830054, 4.619339], [6.390058, 1.742711, 14.331318], [8.360189, 3.486267, 13.748027], [6.389747, 5.22453, 12.743186], [6.389437, 2.652631, 11.829232], [8.359195, 4.417099, 10.988842], [4.419243, 1.778086, 10.093247], [6.388991, 3.543902, 9.197652], [8.358748, 5.308371, 8.357262], [8.358439, 2.736472, 7.443308], [6.387996, 4.474734, 6.438467], [6.388228, 1.81346, 5.855177], [2.450525, 4.535777, 15.567156], [4.419238, 6.376106, 16.802819], [2.449463, 8.118067, 17.410833], [2.449432, 5.434167, 18.395701], [4.419277, 7.270356, 19.31274], [6.389143, 3.319776, 0.01131], [0.479408, 5.095476, 0.873755], [2.449254, 6.931665, 1.790793], [2.449223, 4.247765, 2.775661], [0.479447, 5.989726, 3.383676], [0.47826, 3.425224, 4.619339], [8.359958, 6.147541, 14.331318], [2.450489, 7.891098, 13.748027], [8.359647, 9.62936, 12.743186], [8.359337, 7.057461, 11.829232], [2.449495, 8.82193, 10.988842], [6.389143, 6.182916, 10.093247], [8.358891, 7.948732, 9.197652], [2.449048, 0.90354, 8.357262], [2.448739, 7.141302, 7.443308], [8.357896, 8.879565, 6.438467], [8.358128, 6.21829, 5.855177]]}, "relaxed_by_dft_angstrom": {"symbols": ["Pt", "Pt", "Pt", "Pt", "Pt", "Pt", "Pt", "Pt", "Pt", "Pt", "Pt", "Pt", "Pt", "Pt", "Pt", "Pt", "Pt", "Pt", "Pt", "Pt", "Pt", "Pt", "Pt", "Pt", "Pt", "Pt", "Pt", "Pt", "Pt", "Pt", "Pt", "Pt", "Pt", "Pt", "Pt", "Pt", "Pt", "Pt", "Pt", "Pt", "Pt", "Pt", "Pt", "Pt", "Pt", "Pt", "Pt", "Pt", "Pt", "Pt", "Pt", "Pt", "Pt", "Pt", "Pt", "Pt", "Pt", "Pt", "Pt", "Pt", "Pt", "Pt", "Pt", "Pt", "Pt", "Pt", "Pt", "Pt", "Pt", "Pt", "Pt", "Pt", "Pt", "Pt", "Pt", "Pt", "Pt", "Pt", "Pt", "Pt", "Pt", "Pt", "Pt", "Pt", "Pt", "Pt", "Pt", "Pt"], "cell": [[7.8796, 0.0, 0.0], [0.0, 8.809661, 0.0], [1.9699, 1.321449, 20.163874]], "positions": [[4.418885, 8.900562, 15.565268], [6.38922, 1.964491, 16.80086], [4.419169, 3.714616, 17.413106], [4.419176, 9.846449, 18.402788], [6.389084, 2.867283, 19.309547], [0.479443, 7.724607, 0.01131], [2.449401, 0.688888, 0.876948], [4.41931, 2.519383, 1.783707], [4.419316, 8.651215, 2.773388], [2.449265, 1.59168, 3.385634], [2.449701, 7.8701, 4.621226], [2.449333, 1.714236, 14.336395], [4.419274, 3.464528, 13.737968], [2.449259, 5.21137, 12.732208], [2.449268, 2.638514, 11.83629], [4.41917, 4.408812, 10.97956], [8.359043, 1.778085, 10.093247], [2.449416, 3.552189, 9.206934], [4.419317, 5.322488, 8.350204], [4.419327, 2.749631, 7.454286], [2.449311, 4.496473, 6.448527], [2.449353, 1.841935, 5.8501], [6.388785, 4.495732, 15.565268], [8.35912, 6.369321, 16.80086], [6.389069, 8.119447, 17.413106], [6.389076, 5.441619, 18.402788], [8.358984, 7.272113, 19.309547], [2.449343, 3.319776, 0.01131], [4.419301, 5.093718, 0.876948], [6.38921, 6.924213, 1.783707], [6.389216, 4.246385, 2.773388], [4.419165, 5.99651, 3.385634], [4.419601, 3.465269, 4.621226], [4.419233, 6.119067, 14.336395], [6.389174, 7.869359, 13.737968], [4.419159, 9.616201, 12.732208], [4.419168, 7.043344, 11.83629], [6.38907, 8.813643, 10.97956], [2.449343, 6.182916, 10.093247], [4.419316, 7.95702, 9.206934], [6.389217, 0.917657, 8.350204], [6.389227, 7.154462, 7.454286], [4.419211, 8.901304, 6.448527], [4.419253, 6.246765, 5.8501], [8.358685, 8.900562, 15.565268], [2.44942, 1.964491, 16.80086], [8.358969, 3.714616, 17.413106], [8.358976, 9.846449, 18.402788], [2.449284, 2.867283, 19.309547], [4.419243, 7.724607, 0.01131], [6.389201, 0.688888, 0.876948], [0.47951, 2.519383, 1.783707], [0.479516, 8.651215, 2.773388], [6.389065, 1.59168, 3.385634], [6.389501, 7.8701, 4.621226], [6.389133, 1.714236, 14.336395], [8.359074, 3.464528, 13.737968], [6.389059, 5.21137, 12.732208], [6.389068, 2.638514, 11.83629], [8.35897, 4.408812, 10.97956], [4.419243, 1.778085, 10.093247], [6.389216, 3.552189, 9.206934], [8.359117, 5.322488, 8.350204], [8.359127, 2.749631, 7.454286], [6.389111, 4.496473, 6.448527], [6.389153, 1.841935, 5.8501], [2.448985, 4.495732, 15.565268], [4.41932, 6.369321, 16.80086], [2.449269, 8.119447, 17.413106], [2.449276, 5.441619, 18.402788], [4.419184, 7.272113, 19.309547], [6.389143, 3.319776, 0.01131], [0.479501, 5.093718, 0.876948], [2.44941, 6.924213, 1.783707], [2.449416, 4.246385, 2.773388], [0.479365, 5.99651, 3.385634], [0.479801, 3.465269, 4.621226], [8.359033, 6.119067, 14.336395], [2.449374, 7.869359, 13.737968], [8.358959, 9.616201, 12.732208], [8.358968, 7.043344, 11.83629], [2.44927, 8.813643, 10.97956], [6.389143, 6.182916, 10.093247], [8.359116, 7.95702, 9.206934], [2.449417, 0.917657, 8.350204], [2.449427, 7.154462, 7.454286], [8.359011, 8.901304, 6.448527], [8.359053, 6.246765, 5.8501]]}}, {"cell": "Σ5(210) tilt boundary with one Pd", "site": "in place of one Pt, 0.1 Å from site 4, 11 neighbours at 2.71–2.97 Å and the next at 3.59", "energy_from_the_grain_eV": -0.053, "k_mesh": [4, 4, 2], "energy_eV": -1097677.9638412227, "stress_GPa": [[5.1872, 0.0074, -0.0076], [0.0074, 3.655, -0.2087], [-0.0076, -0.2087, -1.3035]], "total_site_moment_bohr_magnetons": 0.0, "start_made_by": "relaxation in the learned potential PET-OMat", "start_angstrom": {"symbols": ["Pt", "Pt", "Pt", "Pt", "Pt", "Pt", "Pt", "Pt", "Pt", "Pt", "Pt", "Pt", "Pt", "Pt", "Pt", "Pt", "Pt", "Pt", "Pt", "Pt", "Pt", "Pt", "Pt", "Pt", "Pt", "Pt", "Pt", "Pt", "Pt", "Pt", "Pt", "Pt", "Pt", "Pt", "Pt", "Pt", "Pt", "Pt", "Pt", "Pt", "Pt", "Pt", "Pt", "Pt", "Pt", "Pt", "Pt", "Pt", "Pt", "Pt", "Pt", "Pt", "Pt", "Pt", "Pt", "Pt", "Pt", "Pt", "Pt", "Pt", "Pt", "Pt", "Pt", "Pt", "Pt", "Pt", "Pt", "Pt", "Pt", "Pt", "Pt", "Pt", "Pt", "Pt", "Pt", "Pt", "Pt", "Pt", "Pt", "Pt", "Pt", "Pt", "Pt", "Pt", "Pt", "Pt", "Pd", "Pt"], "cell": [[7.8796, 0.0, 0.0], [0.0, 8.809661, 0.0], [1.9699, 1.321449, 20.163874]], "positions": [[4.417567, 8.900614, 15.571551], [6.394032, 1.936418, 16.813749], [4.423808, 3.684429, 17.422338], [4.42383, 9.815236, 18.414151], [6.394425, 2.835824, 19.325147], [0.484371, 7.688931, 0.019167], [2.452674, 0.651188, 0.891101], [4.42411, 2.474388, 1.810455], [4.423594, 8.613463, 2.769509], [2.440355, 1.528485, 3.410509], [2.474806, 7.81843, 4.61075], [2.443232, 1.745587, 14.344244], [4.415161, 3.497371, 13.743429], [2.445776, 5.245337, 12.737081], [2.442546, 2.670248, 11.845161], [4.415122, 4.447017, 10.988783], [8.355381, 1.816374, 10.088488], [2.442832, 3.590207, 9.219161], [4.415429, 5.363346, 8.367699], [4.415901, 2.795145, 7.487782], [2.432633, 4.546863, 6.467737], [2.485232, 1.912749, 5.861142], [6.388511, 4.499195, 15.57201], [8.364734, 6.336012, 16.807605], [6.393368, 8.088469, 17.41803], [6.393473, 5.409905, 18.413085], [8.364875, 7.237528, 19.316397], [2.454345, 3.283067, 0.02429], [4.424656, 5.051064, 0.88494], [6.398355, 6.87906, 1.789279], [6.393517, 4.193562, 2.786517], [4.423776, 5.957059, 3.390065], [4.418408, 3.496217, 4.625527], [4.414285, 6.157832, 14.33718], [6.385894, 7.903876, 13.733184], [4.415385, 9.646461, 12.739155], [4.415622, 7.079399, 11.831424], [6.389502, 8.852551, 10.973149], [2.440845, 6.229076, 10.092877], [4.415344, 8.000718, 9.198509], [6.386798, 0.953812, 8.342804], [6.389238, 7.200758, 7.448768], [4.416254, 8.934859, 6.430107], [4.415551, 6.266092, 5.860573], [8.357786, 8.901989, 15.57421], [2.455909, 1.935093, 16.812456], [8.362996, 3.683498, 17.422491], [8.363666, 9.815915, 18.414018], [2.45446, 2.834846, 19.321881], [4.424265, 7.68795, 0.018577], [6.396442, 0.650928, 0.891285], [0.484009, 2.473048, 1.798051], [0.483453, 8.589154, 2.795569], [6.408708, 1.528394, 3.410773], [6.362918, 7.817792, 4.610787], [6.385529, 1.746402, 14.345431], [8.354943, 3.497996, 13.741118], [6.38433, 5.245246, 12.737468], [6.387727, 2.67021, 11.845501], [8.354694, 4.446728, 10.986077], [4.415268, 1.8155, 10.110223], [6.387991, 3.590055, 9.219342], [8.355631, 5.369164, 8.356904], [8.356081, 2.784683, 7.455405], [6.398782, 4.547104, 6.469201], [6.346277, 1.913414, 5.860708], [2.447981, 4.495926, 15.571301], [4.424498, 6.337554, 16.806809], [2.453067, 8.087713, 17.417967], [2.454186, 5.409499, 18.412181], [4.423505, 7.237517, 19.316738], [6.394289, 3.28303, 0.024348], [0.484345, 5.052377, 0.889642], [2.449119, 6.879505, 1.789013], [2.453022, 4.193517, 2.785181], [0.484735, 5.933972, 3.406046], [0.479779, 3.412494, 4.628178], [8.354559, 6.158037, 14.33887], [2.444371, 7.903669, 13.731778], [8.354392, 9.648156, 12.73625], [8.354693, 7.077743, 11.836098], [2.4406, 8.852272, 10.973565], [6.389968, 6.228926, 10.092969], [8.355217, 8.007301, 9.183834], [2.444623, 0.953572, 8.342964], [2.442303, 7.200812, 7.448401], [8.355015, 8.972742, 6.376131], [8.35497, 6.293845, 5.856903]]}, "relaxed_by_dft_angstrom": {"symbols": ["Pt", "Pt", "Pt", "Pt", "Pt", "Pt", "Pt", "Pt", "Pt", "Pt", "Pt", "Pt", "Pt", "Pt", "Pt", "Pt", "Pt", "Pt", "Pt", "Pt", "Pt", "Pt", "Pt", "Pt", "Pt", "Pt", "Pt", "Pt", "Pt", "Pt", "Pt", "Pt", "Pt", "Pt", "Pt", "Pt", "Pt", "Pt", "Pt", "Pt", "Pt", "Pt", "Pt", "Pt", "Pt", "Pt", "Pt", "Pt", "Pt", "Pt", "Pt", "Pt", "Pt", "Pt", "Pt", "Pt", "Pt", "Pt", "Pt", "Pt", "Pt", "Pt", "Pt", "Pt", "Pt", "Pt", "Pt", "Pt", "Pt", "Pt", "Pt", "Pt", "Pt", "Pt", "Pt", "Pt", "Pt", "Pt", "Pt", "Pt", "Pt", "Pt", "Pt", "Pt", "Pt", "Pt", "Pd", "Pt"], "cell": [[7.8796, 0.0, 0.0], [0.0, 8.809661, 0.0], [1.9699, 1.321449, 20.163874]], "positions": [[4.418845, 8.883844, 15.56862], [6.394093, 1.927155, 16.815868], [4.42196, 3.676249, 17.42392], [4.422866, 9.811325, 18.415401], [6.392996, 2.833254, 19.324476], [0.483503, 7.688908, 0.0224], [2.451606, 0.654186, 0.891506], [4.422959, 2.477215, 1.814075], [4.422296, 8.613377, 2.769299], [2.441067, 1.527943, 3.41223], [2.47299, 7.806448, 4.603263], [2.444312, 1.745269, 14.345542], [4.416896, 3.500217, 13.742749], [2.444915, 5.247812, 12.735447], [2.441474, 2.671182, 11.847625], [4.415588, 4.447962, 10.989701], [8.355379, 1.819398, 10.092039], [2.440831, 3.592538, 9.221269], [4.416119, 5.363727, 8.370746], [4.416673, 2.791862, 7.489788], [2.439085, 4.552264, 6.477812], [2.48251, 1.919411, 5.861591], [6.388933, 4.486397, 15.570411], [8.363222, 6.324833, 16.808591], [6.392018, 8.081622, 17.419929], [6.392602, 5.405581, 18.414628], [8.364448, 7.234378, 19.314748], [2.45362, 3.28243, 0.027033], [4.423297, 5.052285, 0.884181], [6.397275, 6.881594, 1.789409], [6.392159, 4.194944, 2.788638], [4.423001, 5.95546, 3.389672], [4.419929, 3.495281, 4.630625], [4.414824, 6.157873, 14.334908], [6.387024, 7.905359, 13.729655], [4.415958, 9.647389, 12.741398], [4.415484, 7.079139, 11.827044], [6.389591, 8.85389, 10.973169], [2.442071, 6.234867, 10.08723], [4.415932, 8.008062, 9.193103], [6.388237, 0.959702, 8.344608], [6.39017, 7.211562, 7.440318], [4.416223, 8.944902, 6.427295], [4.416792, 6.277715, 5.861615], [8.358789, 8.887202, 15.573648], [2.45377, 1.924433, 16.814689], [8.362896, 3.676531, 17.42556], [8.363694, 9.81134, 18.416306], [2.453584, 2.833119, 19.322489], [4.423257, 7.687025, 0.020531], [6.394681, 0.654178, 0.89153], [0.483283, 2.476321, 1.802543], [0.482193, 8.59326, 2.798201], [6.404688, 1.528415, 3.412253], [6.365805, 7.807696, 4.604183], [6.386483, 1.744893, 14.347063], [8.355141, 3.501022, 13.741323], [6.386478, 5.248411, 12.735714], [6.389677, 2.67122, 11.848457], [8.355228, 4.449851, 10.98508], [4.415982, 1.820385, 10.116347], [6.391028, 3.592454, 9.22133], [8.355697, 5.378474, 8.359], [8.356379, 2.78927, 7.457333], [6.394109, 4.55167, 6.477678], [6.351141, 1.918167, 5.861793], [2.448994, 4.480609, 15.567939], [4.424147, 6.325709, 16.806714], [2.45277, 8.079745, 17.418984], [2.454043, 5.405631, 18.412959], [4.42186, 7.234603, 19.314718], [6.393099, 3.282372, 0.026941], [0.48338, 5.054056, 0.888966], [2.448757, 6.881551, 1.789015], [2.452518, 4.194748, 2.788662], [0.483386, 5.935823, 3.403896], [0.479626, 3.413019, 4.628283], [8.355789, 6.160006, 14.338257], [2.445066, 7.905793, 13.728949], [8.355253, 9.648614, 12.738392], [8.355458, 7.080087, 11.829837], [2.441497, 8.854085, 10.972981], [6.389397, 6.234835, 10.087249], [8.35575, 8.016928, 9.171894], [2.444129, 0.959793, 8.344506], [2.442795, 7.211114, 7.440245], [8.357336, 8.978103, 6.364039], [8.355844, 6.290137, 5.857202]]}}, {"cell": "Σ5(210) tilt boundary with one Pd", "site": "in place of one Pt, 0.0 Å from site 3, 12 neighbours at 2.84–3.01 Å and the next at 3.84", "energy_from_the_grain_eV": -0.043, "k_mesh": [4, 4, 2], "energy_eV": -1097677.9553934773, "stress_GPa": [[5.1936, 0.0009, -0.0063], [0.0009, 3.7656, 0.0071], [-0.0063, 0.0071, -1.6188]], "total_site_moment_bohr_magnetons": 0.0, "start_made_by": "relaxation in the learned potential PET-OMat", "start_angstrom": {"symbols": ["Pt", "Pt", "Pt", "Pt", "Pt", "Pt", "Pt", "Pt", "Pt", "Pt", "Pt", "Pt", "Pt", "Pt", "Pt", "Pt", "Pt", "Pt", "Pt", "Pt", "Pt", "Pt", "Pt", "Pt", "Pt", "Pt", "Pt", "Pt", "Pt", "Pt", "Pt", "Pt", "Pt", "Pt", "Pt", "Pt", "Pt", "Pt", "Pt", "Pt", "Pt", "Pt", "Pt", "Pt", "Pt", "Pt", "Pt", "Pt", "Pt", "Pt", "Pt", "Pt", "Pt", "Pt", "Pd", "Pt", "Pt", "Pt", "Pt", "Pt", "Pt", "Pt", "Pt", "Pt", "Pt", "Pt", "Pt", "Pt", "Pt", "Pt", "Pt", "Pt", "Pt", "Pt", "Pt", "Pt", "Pt", "Pt", "Pt", "Pt", "Pt", "Pt", "Pt", "Pt", "Pt", "Pt", "Pt", "Pt"], "cell": [[7.8796, 0.0, 0.0], [0.0, 8.809661, 0.0], [1.9699, 1.321449, 20.163874]], "positions": [[4.418353, 8.906359, 15.571924], [6.391853, 1.985459, 16.803427], [4.421332, 3.73692, 17.421244], [4.421695, 9.867125, 18.40349], [6.395546, 2.889821, 19.313175], [0.481265, 7.746351, 0.012033], [2.451875, 0.722493, 0.867066], [4.42477, 2.551252, 1.788056], [4.418428, 8.690558, 2.755731], [2.451681, 1.622095, 3.384218], [2.448423, 7.891444, 4.628005], [2.446328, 1.703011, 14.340597], [4.416644, 3.450734, 13.745197], [2.447021, 5.196514, 12.739073], [2.446903, 2.623332, 11.839598], [4.417493, 4.390578, 10.986711], [8.354184, 1.759254, 10.098353], [2.447445, 3.535989, 9.212731], [4.421748, 5.303973, 8.355982], [4.421824, 2.731645, 7.453533], [2.447987, 4.46125, 6.4591], [2.447761, 1.809495, 5.854411], [6.387677, 4.499223, 15.572242], [8.361626, 6.389586, 16.805151], [6.391756, 8.14063, 17.418005], [6.392084, 5.463762, 18.408734], [8.36221, 7.293383, 19.312518], [2.4521, 3.347573, 0.017099], [4.425486, 5.121344, 0.884623], [6.391409, 6.950685, 1.796697], [6.391294, 4.299, 2.787364], [4.405205, 6.039195, 3.390734], [4.42371, 3.471411, 4.626332], [4.416132, 6.104514, 14.344111], [6.386432, 7.855807, 13.749808], [4.416648, 9.602537, 12.738325], [4.41719, 7.027192, 11.845897], [6.386866, 8.794417, 10.989127], [2.447561, 6.161928, 10.102856], [4.419208, 7.93494, 9.219527], [6.387925, 0.894554, 8.353084], [6.387752, 7.12956, 7.451016], [4.414402, 8.87957, 6.482287], [4.3981, 6.228281, 5.857722], [8.357148, 8.906023, 15.570361], [2.453525, 1.985086, 16.803202], [8.361504, 3.735157, 17.42123], [8.361725, 9.866402, 18.404213], [2.448956, 2.890412, 19.312836], [4.42321, 7.74658, 0.011977], [6.3925, 0.709707, 0.8815], [0.478143, 2.551203, 1.788446], [0.483716, 8.690932, 2.755997], [6.390645, 1.624797, 3.383875], [6.38885, 7.869247, 4.626187], [6.386051, 1.703198, 14.340925], [8.356473, 3.450954, 13.744821], [6.386551, 5.19554, 12.74056], [6.387063, 2.621704, 11.83991], [8.356006, 4.390756, 10.986853], [4.420522, 1.759372, 10.098466], [6.387254, 3.532734, 9.209207], [8.353229, 5.304, 8.356533], [8.353572, 2.73175, 7.453413], [6.387554, 4.487143, 6.445825], [6.38728, 1.80899, 5.849974], [2.447785, 4.499058, 15.572834], [4.423206, 6.390079, 16.806241], [2.451115, 8.140403, 17.41726], [2.451261, 5.46465, 18.408342], [4.422159, 7.293267, 19.315101], [6.391961, 3.345072, 0.019519], [0.479391, 5.121325, 0.885084], [2.451741, 6.957838, 1.781278], [2.450799, 4.272152, 2.777973], [0.497762, 6.039862, 3.391094], [0.4736, 3.472251, 4.627038], [8.35661, 6.105121, 14.343705], [2.447324, 7.855769, 13.748884], [8.356601, 9.602381, 12.738434], [8.356629, 7.027336, 11.845835], [2.447161, 8.795858, 10.990609], [6.387185, 6.161286, 10.105569], [8.355647, 7.93488, 9.219393], [2.447845, 0.908591, 8.369257], [2.448012, 7.138586, 7.470139], [8.360806, 8.879572, 6.482055], [8.377262, 6.227711, 5.858378]]}, "relaxed_by_dft_angstrom": {"symbols": ["Pt", "Pt", "Pt", "Pt", "Pt", "Pt", "Pt", "Pt", "Pt", "Pt", "Pt", "Pt", "Pt", "Pt", "Pt", "Pt", "Pt", "Pt", "Pt", "Pt", "Pt", "Pt", "Pt", "Pt", "Pt", "Pt", "Pt", "Pt", "Pt", "Pt", "Pt", "Pt", "Pt", "Pt", "Pt", "Pt", "Pt", "Pt", "Pt", "Pt", "Pt", "Pt", "Pt", "Pt", "Pt", "Pt", "Pt", "Pt", "Pt", "Pt", "Pt", "Pt", "Pt", "Pt", "Pd", "Pt", "Pt", "Pt", "Pt", "Pt", "Pt", "Pt", "Pt", "Pt", "Pt", "Pt", "Pt", "Pt", "Pt", "Pt", "Pt", "Pt", "Pt", "Pt", "Pt", "Pt", "Pt", "Pt", "Pt", "Pt", "Pt", "Pt", "Pt", "Pt", "Pt", "Pt", "Pt", "Pt"], "cell": [[7.8796, 0.0, 0.0], [0.0, 8.809661, 0.0], [1.9699, 1.321449, 20.163874]], "positions": [[4.418353, 8.906359, 15.571924], [6.391853, 1.985459, 16.803427], [4.421332, 3.73692, 17.421244], [4.421695, 9.867125, 18.40349], [6.395546, 2.889821, 19.313175], [0.481265, 7.746351, 0.012033], [2.451875, 0.722493, 0.867066], [4.42477, 2.551252, 1.788056], [4.418428, 8.690558, 2.755731], [2.451681, 1.622095, 3.384218], [2.448423, 7.891444, 4.628005], [2.446328, 1.703011, 14.340597], [4.416644, 3.450734, 13.745197], [2.447021, 5.196514, 12.739073], [2.446903, 2.623332, 11.839598], [4.417493, 4.390578, 10.986711], [8.354184, 1.759254, 10.098353], [2.447445, 3.535989, 9.212731], [4.421748, 5.303973, 8.355982], [4.421824, 2.731645, 7.453533], [2.447987, 4.46125, 6.4591], [2.447761, 1.809495, 5.854411], [6.387677, 4.499223, 15.572242], [8.361626, 6.389586, 16.805151], [6.391756, 8.14063, 17.418005], [6.392084, 5.463762, 18.408734], [8.36221, 7.293383, 19.312518], [2.4521, 3.347573, 0.017099], [4.425486, 5.121344, 0.884623], [6.391409, 6.950685, 1.796697], [6.391294, 4.299, 2.787364], [4.405205, 6.039195, 3.390734], [4.42371, 3.471411, 4.626332], [4.416132, 6.104514, 14.344111], [6.386432, 7.855807, 13.749808], [4.416648, 9.602537, 12.738325], [4.41719, 7.027192, 11.845897], [6.386866, 8.794417, 10.989127], [2.447561, 6.161928, 10.102856], [4.419208, 7.93494, 9.219527], [6.387925, 0.894554, 8.353084], [6.387752, 7.12956, 7.451016], [4.414402, 8.87957, 6.482287], [4.3981, 6.228281, 5.857722], [8.357148, 8.906023, 15.570361], [2.453525, 1.985086, 16.803202], [8.361504, 3.735157, 17.42123], [8.361725, 9.866402, 18.404213], [2.448956, 2.890412, 19.312836], [4.42321, 7.74658, 0.011977], [6.3925, 0.709707, 0.8815], [0.478143, 2.551203, 1.788446], [0.483716, 8.690932, 2.755997], [6.390645, 1.624797, 3.383875], [6.38885, 7.869247, 4.626187], [6.386051, 1.703198, 14.340925], [8.356473, 3.450954, 13.744821], [6.386551, 5.19554, 12.74056], [6.387063, 2.621704, 11.83991], [8.356006, 4.390756, 10.986853], [4.420522, 1.759372, 10.098466], [6.387254, 3.532734, 9.209207], [8.353229, 5.304, 8.356533], [8.353572, 2.73175, 7.453413], [6.387554, 4.487143, 6.445825], [6.38728, 1.80899, 5.849974], [2.447785, 4.499058, 15.572834], [4.423206, 6.390079, 16.806241], [2.451115, 8.140403, 17.41726], [2.451261, 5.46465, 18.408342], [4.422159, 7.293267, 19.315101], [6.391961, 3.345072, 0.019519], [0.479391, 5.121325, 0.885084], [2.451741, 6.957838, 1.781278], [2.450799, 4.272152, 2.777973], [0.497762, 6.039862, 3.391094], [0.4736, 3.472251, 4.627038], [8.35661, 6.105121, 14.343705], [2.447324, 7.855769, 13.748884], [8.356601, 9.602381, 12.738434], [8.356629, 7.027336, 11.845835], [2.447161, 8.795858, 10.990609], [6.387185, 6.161286, 10.105569], [8.355647, 7.93488, 9.219393], [2.447845, 0.908591, 8.369257], [2.448012, 7.138586, 7.470139], [8.360806, 8.879572, 6.482055], [8.377262, 6.227711, 5.858378]]}}, {"cell": "Σ5(210) tilt boundary with one Pd", "site": "in place of one Pt, 0.0 Å from site 9, with like sites only 2.76 Å apart, 12 neighbours at 2.66–2.86 Å and the next at 3.94", "energy_from_the_grain_eV": 0.009, "k_mesh": [4, 4, 2], "energy_eV": -1097677.9030255277, "stress_GPa": [[5.367, 0.0015, -0.007], [0.0015, 3.825, -0.0596], [-0.007, -0.0596, -1.4304]], "total_site_moment_bohr_magnetons": 0.0, "start_made_by": "relaxation in the learned potential PET-OMat", "start_angstrom": {"symbols": ["Pt", "Pt", "Pt", "Pt", "Pt", "Pt", "Pt", "Pt", "Pt", "Pt", "Pt", "Pt", "Pt", "Pt", "Pt", "Pt", "Pt", "Pt", "Pt", "Pt", "Pt", "Pt", "Pt", "Pt", "Pt", "Pt", "Pt", "Pt", "Pt", "Pt", "Pt", "Pt", "Pt", "Pt", "Pt", "Pt", "Pt", "Pt", "Pt", "Pt", "Pt", "Pt", "Pt", "Pt", "Pt", "Pt", "Pt", "Pt", "Pt", "Pt", "Pd", "Pt", "Pt", "Pt", "Pt", "Pt", "Pt", "Pt", "Pt", "Pt", "Pt", "Pt", "Pt", "Pt", "Pt", "Pt", "Pt", "Pt", "Pt", "Pt", "Pt", "Pt", "Pt", "Pt", "Pt", "Pt", "Pt", "Pt", "Pt", "Pt", "Pt", "Pt", "Pt", "Pt", "Pt", "Pt", "Pt", "Pt"], "cell": [[7.8796, 0.0, 0.0], [0.0, 8.809661, 0.0], [1.9699, 1.321449, 20.163874]], "positions": [[4.418055, 8.908966, 15.5767], [6.394635, 1.975091, 16.809182], [4.420679, 3.730177, 17.403463], [4.421443, 9.856729, 18.411977], [6.386666, 2.877707, 19.317669], [0.48368, 7.736241, 0.019296], [2.452291, 0.698596, 0.884376], [4.422218, 2.528523, 1.789367], [4.421151, 8.663594, 2.777713], [2.451526, 1.604038, 3.390301], [2.449343, 7.862774, 4.634364], [2.445782, 1.712305, 14.343879], [4.416818, 3.461067, 13.743915], [2.44627, 5.209317, 12.737188], [2.446831, 2.635338, 11.842788], [4.416975, 4.405018, 10.985715], [8.357344, 1.77342, 10.099635], [2.447739, 3.547404, 9.213227], [4.419122, 5.31768, 8.355209], [4.418758, 2.744219, 7.458846], [2.448395, 4.490039, 6.457804], [2.448178, 1.836078, 5.855293], [6.388336, 4.49949, 15.572045], [8.361795, 6.376457, 16.808946], [6.393633, 8.132837, 17.422659], [6.3904, 5.451094, 18.410138], [8.361893, 7.293959, 19.315251], [2.451988, 3.32664, 0.019563], [4.424213, 5.10308, 0.881201], [6.391415, 6.937003, 1.785454], [6.391201, 4.247778, 2.778353], [4.425673, 6.009415, 3.38697], [4.416924, 3.468513, 4.626458], [4.416229, 6.115086, 14.339708], [6.384869, 7.867374, 13.744865], [4.416926, 9.614335, 12.738482], [4.417066, 7.041033, 11.841127], [6.386823, 8.810394, 10.983773], [2.447762, 6.17859, 10.098615], [4.418233, 7.952806, 9.211892], [6.388058, 0.914495, 8.35366], [6.388255, 7.150481, 7.456591], [4.4168, 8.893583, 6.453697], [4.418856, 6.239359, 5.853348], [8.357019, 8.900184, 15.569682], [2.449858, 1.974641, 16.80923], [8.361156, 3.723587, 17.433612], [8.361319, 9.86388, 18.419168], [2.457095, 2.87802, 19.317846], [4.420197, 7.736237, 0.019035], [6.391728, 0.702222, 0.882643], [0.480814, 2.528285, 1.789366], [0.481739, 8.66358, 2.777346], [6.391143, 1.600683, 3.385263], [6.389397, 7.875182, 4.615894], [6.386729, 1.712068, 14.343798], [8.356353, 3.462767, 13.744368], [6.387143, 5.209291, 12.737129], [6.387326, 2.635212, 11.842706], [8.356867, 4.4051, 10.985403], [4.417218, 1.773649, 10.099251], [6.387409, 3.547367, 9.212777], [8.356592, 5.317633, 8.355524], [8.357244, 2.744412, 7.458981], [6.3881, 4.488614, 6.452336], [6.387626, 1.828866, 5.853755], [2.446142, 4.500028, 15.572007], [4.422655, 6.384995, 16.801679], [2.448655, 8.132868, 17.422288], [2.452524, 5.451495, 18.410053], [4.421826, 7.272396, 19.311611], [6.391745, 3.331496, 0.017526], [0.480189, 5.102797, 0.881653], [2.451692, 6.935798, 1.786702], [2.450993, 4.266952, 2.782851], [0.477686, 6.009777, 3.387408], [0.480714, 3.467807, 4.626626], [8.356001, 6.117808, 14.343236], [2.448384, 7.867527, 13.74621], [8.35629, 9.613246, 12.738563], [8.356706, 7.040381, 11.842242], [2.447056, 8.80985, 10.985935], [6.387275, 6.178473, 10.098303], [8.356666, 7.952271, 9.212722], [2.447463, 0.912728, 8.355864], [2.448269, 7.14827, 7.460528], [8.359112, 8.893742, 6.453614], [8.357298, 6.239183, 5.853787]]}, "relaxed_by_dft_angstrom": {"symbols": ["Pt", "Pt", "Pt", "Pt", "Pt", "Pt", "Pt", "Pt", "Pt", "Pt", "Pt", "Pt", "Pt", "Pt", "Pt", "Pt", "Pt", "Pt", "Pt", "Pt", "Pt", "Pt", "Pt", "Pt", "Pt", "Pt", "Pt", "Pt", "Pt", "Pt", "Pt", "Pt", "Pt", "Pt", "Pt", "Pt", "Pt", "Pt", "Pt", "Pt", "Pt", "Pt", "Pt", "Pt", "Pt", "Pt", "Pt", "Pt", "Pt", "Pt", "Pd", "Pt", "Pt", "Pt", "Pt", "Pt", "Pt", "Pt", "Pt", "Pt", "Pt", "Pt", "Pt", "Pt", "Pt", "Pt", "Pt", "Pt", "Pt", "Pt", "Pt", "Pt", "Pt", "Pt", "Pt", "Pt", "Pt", "Pt", "Pt", "Pt", "Pt", "Pt", "Pt", "Pt", "Pt", "Pt", "Pt", "Pt"], "cell": [[7.8796, 0.0, 0.0], [0.0, 8.809661, 0.0], [1.9699, 1.321449, 20.163874]], "positions": [[4.418055, 8.908966, 15.5767], [6.394635, 1.975091, 16.809182], [4.420679, 3.730177, 17.403463], [4.421443, 9.856729, 18.411977], [6.386666, 2.877707, 19.317669], [0.48368, 7.736241, 0.019296], [2.452291, 0.698596, 0.884376], [4.422218, 2.528523, 1.789367], [4.421151, 8.663594, 2.777713], [2.451526, 1.604038, 3.390301], [2.449343, 7.862774, 4.634364], [2.445782, 1.712305, 14.343879], [4.416818, 3.461067, 13.743915], [2.44627, 5.209317, 12.737188], [2.446831, 2.635338, 11.842788], [4.416975, 4.405018, 10.985715], [8.357344, 1.77342, 10.099635], [2.447739, 3.547404, 9.213227], [4.419122, 5.31768, 8.355209], [4.418758, 2.744219, 7.458846], [2.448395, 4.490039, 6.457804], [2.448178, 1.836078, 5.855293], [6.388336, 4.49949, 15.572045], [8.361795, 6.376457, 16.808946], [6.393633, 8.132837, 17.422659], [6.3904, 5.451094, 18.410138], [8.361893, 7.293959, 19.315251], [2.451988, 3.32664, 0.019563], [4.424213, 5.10308, 0.881201], [6.391415, 6.937003, 1.785454], [6.391201, 4.247778, 2.778353], [4.425673, 6.009415, 3.38697], [4.416924, 3.468513, 4.626458], [4.416229, 6.115086, 14.339708], [6.384869, 7.867374, 13.744865], [4.416926, 9.614335, 12.738482], [4.417066, 7.041033, 11.841127], [6.386823, 8.810394, 10.983773], [2.447762, 6.17859, 10.098615], [4.418233, 7.952806, 9.211892], [6.388058, 0.914495, 8.35366], [6.388255, 7.150481, 7.456591], [4.4168, 8.893583, 6.453697], [4.418856, 6.239359, 5.853348], [8.357019, 8.900184, 15.569682], [2.449858, 1.974641, 16.80923], [8.361156, 3.723587, 17.433612], [8.361319, 9.86388, 18.419168], [2.457095, 2.87802, 19.317846], [4.420197, 7.736237, 0.019035], [6.391728, 0.702222, 0.882643], [0.480814, 2.528285, 1.789366], [0.481739, 8.66358, 2.777346], [6.391143, 1.600683, 3.385263], [6.389397, 7.875182, 4.615894], [6.386729, 1.712068, 14.343798], [8.356353, 3.462767, 13.744368], [6.387143, 5.209291, 12.737129], [6.387326, 2.635212, 11.842706], [8.356867, 4.4051, 10.985403], [4.417218, 1.773649, 10.099251], [6.387409, 3.547367, 9.212777], [8.356592, 5.317633, 8.355524], [8.357244, 2.744412, 7.458981], [6.3881, 4.488614, 6.452336], [6.387626, 1.828866, 5.853755], [2.446142, 4.500028, 15.572007], [4.422655, 6.384995, 16.801679], [2.448655, 8.132868, 17.422288], [2.452524, 5.451495, 18.410053], [4.421826, 7.272396, 19.311611], [6.391745, 3.331496, 0.017526], [0.480189, 5.102797, 0.881653], [2.451692, 6.935798, 1.786702], [2.450993, 4.266952, 2.782851], [0.477686, 6.009777, 3.387408], [0.480714, 3.467807, 4.626626], [8.356001, 6.117808, 14.343236], [2.448384, 7.867527, 13.74621], [8.35629, 9.613246, 12.738563], [8.356706, 7.040381, 11.842242], [2.447056, 8.80985, 10.985935], [6.387275, 6.178473, 10.098303], [8.356666, 7.952271, 9.212722], [2.447463, 0.912728, 8.355864], [2.448269, 7.14827, 7.460528], [8.359112, 8.893742, 6.453614], [8.357298, 6.239183, 5.853787]]}}, {"cell": "clean Σ9(221) tilt boundary", "k_mesh": [4, 4, 2], "energy_eV": -1203525.8249037806, "stress_GPa": [[3.3946, -0.0, -0.0], [-0.0, 2.3259, 0.1208], [-0.0, 0.1208, -1.2792]], "total_site_moment_bohr_magnetons": 0.0, "start_made_by": "relaxation in the learned potential PET-OMat", "start_angstrom": {"symbols": ["Pt", "Pt", "Pt", "Pt", "Pt", "Pt", "Pt", "Pt", "Pt", "Pt", "Pt", "Pt", "Pt", "Pt", "Pt", "Pt", "Pt", "Pt", "Pt", "Pt", "Pt", "Pt", "Pt", "Pt", "Pt", "Pt", "Pt", "Pt", "Pt", "Pt", "Pt", "Pt", "Pt", "Pt", "Pt", "Pt", "Pt", "Pt", "Pt", "Pt", "Pt", "Pt", "Pt", "Pt", "Pt", "Pt", "Pt", "Pt", "Pt", "Pt", "Pt", "Pt", "Pt", "Pt", "Pt", "Pt", "Pt", "Pt", "Pt", "Pt", "Pt", "Pt", "Pt", "Pt", "Pt", "Pt", "Pt", "Pt", "Pt", "Pt", "Pt", "Pt", "Pt", "Pt", "Pt", "Pt", "Pt", "Pt", "Pt", "Pt", "Pt", "Pt", "Pt", "Pt", "Pt", "Pt", "Pt", "Pt", "Pt", "Pt", "Pt", "Pt", "Pt", "Pt", "Pt", "Pt"], "cell": [[8.357578, -0.0, -0.0], [-0.0, 8.357578, -0.0], [0.0, -0.835758, 21.700238]], "positions": [[0.687233, 4.968288, 16.364785], [2.080163, 0.817056, 17.518938], [0.687233, 3.093377, 18.173391], [2.080163, 5.440417, 18.677649], [0.687233, -0.65236, 19.332204], [2.080163, 1.646918, 20.132494], [0.687233, 4.044079, 20.742742], [2.080163, 6.387118, 21.317211], [0.687233, 1.113119, 0.409642], [2.080163, 3.456158, 0.984111], [0.687233, 5.853319, 1.594359], [2.080163, 8.152597, 2.394649], [0.687233, 2.059821, 3.049204], [2.080163, 4.40686, 3.553462], [0.687233, 6.683182, 4.207915], [2.080163, 2.531949, 5.362068], [2.080163, 7.262632, 15.732146], [0.687233, 1.244306, 15.19602], [2.080163, 3.504013, 14.542173], [0.687233, 5.818249, 13.769785], [2.080163, -0.184557, 13.14174], [0.687233, 2.145994, 12.554243], [2.080163, 4.441418, 11.825982], [0.687233, 6.758152, 11.163267], [2.080163, 0.742085, 10.563586], [0.687233, 3.058819, 9.900871], [2.080163, 5.354244, 9.17261], [0.687233, 7.684794, 8.585113], [2.080163, 1.681988, 7.957068], [0.687233, 3.996224, 7.18468], [2.080163, 6.255931, 6.530833], [0.687233, 0.237605, 5.994707], [3.473093, 4.968288, 16.364785], [4.866022, 0.817056, 17.518938], [3.473093, 3.093377, 18.173391], [4.866022, 5.440417, 18.677649], [3.473093, -0.65236, 19.332204], [4.866022, 1.646918, 20.132494], [3.473093, 4.044079, 20.742742], [4.866022, 6.387118, 21.317211], [3.473093, 1.113119, 0.409642], [4.866022, 3.456158, 0.984111], [3.473093, 5.853319, 1.594359], [4.866022, 8.152597, 2.394649], [3.473093, 2.059821, 3.049204], [4.866022, 4.40686, 3.553462], [3.473093, 6.683182, 4.207915], [4.866022, 2.531949, 5.362068], [4.866022, 7.262632, 15.732146], [3.473093, 1.244306, 15.19602], [4.866022, 3.504013, 14.542173], [3.473093, 5.818249, 13.769785], [4.866022, -0.184557, 13.14174], [3.473093, 2.145994, 12.554243], [4.866022, 4.441418, 11.825982], [3.473093, 6.758152, 11.163267], [4.866022, 0.742085, 10.563586], [3.473093, 3.058819, 9.900871], [4.866022, 5.354244, 9.17261], [3.473093, 7.684794, 8.585113], [4.866022, 1.681988, 7.957068], [3.473093, 3.996224, 7.18468], [4.866022, 6.255931, 6.530833], [3.473093, 0.237605, 5.994707], [6.258952, 4.968288, 16.364785], [7.651882, 0.817056, 17.518938], [6.258952, 3.093377, 18.173391], [7.651882, 5.440417, 18.677649], [6.258952, -0.65236, 19.332204], [7.651882, 1.646918, 20.132494], [6.258952, 4.044079, 20.742742], [7.651882, 6.387118, 21.317211], [6.258952, 1.113119, 0.409642], [7.651882, 3.456158, 0.984111], [6.258952, 5.853319, 1.594359], [7.651882, 8.152597, 2.394649], [6.258952, 2.059821, 3.049204], [7.651882, 4.40686, 3.553462], [6.258952, 6.683182, 4.207915], [7.651882, 2.531949, 5.362068], [7.651882, 7.262632, 15.732146], [6.258952, 1.244306, 15.19602], [7.651882, 3.504013, 14.542173], [6.258952, 5.818249, 13.769785], [7.651882, -0.184557, 13.14174], [6.258952, 2.145994, 12.554243], [7.651882, 4.441418, 11.825982], [6.258952, 6.758152, 11.163267], [7.651882, 0.742085, 10.563586], [6.258952, 3.058819, 9.900871], [7.651882, 5.354244, 9.17261], [6.258952, 7.684794, 8.585113], [7.651882, 1.681988, 7.957068], [6.258952, 3.996224, 7.18468], [7.651882, 6.255931, 6.530833], [6.258952, 0.237605, 5.994707]]}, "relaxed_by_dft_angstrom": {"symbols": ["Pt", "Pt", "Pt", "Pt", "Pt", "Pt", "Pt", "Pt", "Pt", "Pt", "Pt", "Pt", "Pt", "Pt", "Pt", "Pt", "Pt", "Pt", "Pt", "Pt", "Pt", "Pt", "Pt", "Pt", "Pt", "Pt", "Pt", "Pt", "Pt", "Pt", "Pt", "Pt", "Pt", "Pt", "Pt", "Pt", "Pt", "Pt", "Pt", "Pt", "Pt", "Pt", "Pt", "Pt", "Pt", "Pt", "Pt", "Pt", "Pt", "Pt", "Pt", "Pt", "Pt", "Pt", "Pt", "Pt", "Pt", "Pt", "Pt", "Pt", "Pt", "Pt", "Pt", "Pt", "Pt", "Pt", "Pt", "Pt", "Pt", "Pt", "Pt", "Pt", "Pt", "Pt", "Pt", "Pt", "Pt", "Pt", "Pt", "Pt", "Pt", "Pt", "Pt", "Pt", "Pt", "Pt", "Pt", "Pt", "Pt", "Pt", "Pt", "Pt", "Pt", "Pt", "Pt", "Pt"], "cell": [[8.357578, 0.0, 0.0], [0.0, 8.357578, 0.0], [0.0, -0.835758, 21.700238]], "positions": [[0.687233, 4.967512, 16.358728], [2.080163, 0.787674, 17.532526], [0.687233, 3.085748, 18.166855], [2.080163, 5.41784, 18.670108], [0.687233, -0.672473, 19.336219], [2.080163, 1.645806, 20.129926], [0.687233, 4.046754, 20.746951], [2.080163, 6.384783, 21.322869], [0.687233, 1.115454, 0.403984], [2.080163, 3.453483, 0.979902], [0.687233, 5.854431, 1.596927], [2.080163, 8.172711, 2.390634], [0.687233, 2.082397, 3.056745], [2.080163, 4.414489, 3.559998], [0.687233, 6.712563, 4.194327], [2.080163, 2.532725, 5.368125], [2.080163, 7.266, 15.711458], [0.687233, 1.245569, 15.215263], [2.080163, 3.506523, 14.548405], [0.687233, 5.819234, 13.757438], [2.080163, -0.182701, 13.127717], [0.687233, 2.153963, 12.572871], [2.080163, 4.440197, 11.824924], [0.687233, 6.74884, 11.146258], [2.080163, 0.751398, 10.580595], [0.687233, 3.06004, 9.901929], [2.080163, 5.346274, 9.153982], [0.687233, 7.682938, 8.599136], [2.080163, 1.681003, 7.969415], [0.687233, 3.993714, 7.178448], [2.080163, 6.254669, 6.51159], [0.687233, 0.234237, 6.015395], [3.473093, 4.967512, 16.358728], [4.866022, 0.787674, 17.532526], [3.473093, 3.085748, 18.166855], [4.866022, 5.41784, 18.670108], [3.473093, -0.672473, 19.336219], [4.866022, 1.645806, 20.129926], [3.473093, 4.046754, 20.746951], [4.866022, 6.384783, 21.322869], [3.473093, 1.115454, 0.403984], [4.866022, 3.453483, 0.979902], [3.473093, 5.854431, 1.596927], [4.866022, 8.172711, 2.390634], [3.473093, 2.082397, 3.056745], [4.866022, 4.414489, 3.559998], [3.473093, 6.712563, 4.194327], [4.866022, 2.532725, 5.368125], [4.866022, 7.266, 15.711458], [3.473093, 1.245569, 15.215263], [4.866022, 3.506523, 14.548405], [3.473093, 5.819234, 13.757438], [4.866022, -0.182701, 13.127717], [3.473093, 2.153963, 12.572871], [4.866022, 4.440197, 11.824924], [3.473093, 6.74884, 11.146258], [4.866022, 0.751398, 10.580595], [3.473093, 3.06004, 9.901929], [4.866022, 5.346274, 9.153982], [3.473093, 7.682938, 8.599136], [4.866022, 1.681003, 7.969415], [3.473093, 3.993714, 7.178448], [4.866022, 6.254669, 6.51159], [3.473093, 0.234237, 6.015395], [6.258952, 4.967512, 16.358728], [7.651882, 0.787674, 17.532526], [6.258952, 3.085748, 18.166855], [7.651882, 5.41784, 18.670108], [6.258952, -0.672473, 19.336219], [7.651882, 1.645806, 20.129926], [6.258952, 4.046754, 20.746951], [7.651882, 6.384783, 21.322869], [6.258952, 1.115454, 0.403984], [7.651882, 3.453483, 0.979902], [6.258952, 5.854431, 1.596927], [7.651882, 8.172711, 2.390634], [6.258952, 2.082397, 3.056745], [7.651882, 4.414489, 3.559998], [6.258952, 6.712563, 4.194327], [7.651882, 2.532725, 5.368125], [7.651882, 7.266, 15.711458], [6.258952, 1.245569, 15.215263], [7.651882, 3.506523, 14.548405], [6.258952, 5.819234, 13.757438], [7.651882, -0.182701, 13.127717], [6.258952, 2.153963, 12.572871], [7.651882, 4.440197, 11.824924], [6.258952, 6.74884, 11.146258], [7.651882, 0.751398, 10.580595], [6.258952, 3.06004, 9.901929], [7.651882, 5.346274, 9.153982], [6.258952, 7.682938, 8.599136], [7.651882, 1.681003, 7.969415], [6.258952, 3.993714, 7.178448], [7.651882, 6.254669, 6.51159], [6.258952, 0.234237, 6.015395]]}}, {"cell": "Σ9(221) tilt boundary with one Pd", "site": "in place of one Pt, 0.0 Å from site 8, with like sites only 2.78 Å apart, 12 neighbours at 2.73–2.85 Å and the next at 3.90", "energy_from_the_grain_eV": -0.045, "k_mesh": [4, 4, 2], "energy_eV": -1197974.9478655336, "stress_GPa": [[3.4733, -0.0, -0.0], [-0.0, 2.4013, 0.0945], [-0.0, 0.0945, -1.172]], "total_site_moment_bohr_magnetons": 0.0, "start_made_by": "relaxation in the learned potential PET-OMat", "start_angstrom": {"symbols": ["Pt", "Pt", "Pt", "Pt", "Pt", "Pt", "Pt", "Pt", "Pt", "Pt", "Pt", "Pt", "Pt", "Pt", "Pt", "Pt", "Pt", "Pt", "Pt", "Pt", "Pt", "Pt", "Pt", "Pt", "Pt", "Pt", "Pt", "Pt", "Pt", "Pt", "Pt", "Pt", "Pt", "Pt", "Pt", "Pt", "Pt", "Pt", "Pt", "Pt", "Pt", "Pt", "Pt", "Pt", "Pt", "Pt", "Pt", "Pt", "Pt", "Pt", "Pt", "Pt", "Pt", "Pt", "Pt", "Pt", "Pt", "Pt", "Pt", "Pt", "Pt", "Pt", "Pt", "Pt", "Pt", "Pt", "Pt", "Pt", "Pt", "Pt", "Pd", "Pt", "Pt", "Pt", "Pt", "Pt", "Pt", "Pt", "Pt", "Pt", "Pt", "Pt", "Pt", "Pt", "Pt", "Pt", "Pt", "Pt", "Pt", "Pt", "Pt", "Pt", "Pt", "Pt", "Pt", "Pt"], "cell": [[8.357578, 0.0, 0.0], [0.0, 8.357578, 0.0], [0.0, -0.835758, 21.700238]], "positions": [[0.689418, 4.961757, 16.360698], [2.081107, 0.801278, 17.538236], [0.682304, 3.09719, 18.182854], [2.081107, 5.425776, 18.675835], [0.691118, -0.665839, 19.342904], [2.081107, 1.657995, 20.136713], [0.681502, 4.056204, 20.754427], [2.081107, 6.392287, 21.328725], [0.689925, 1.130268, 0.412459], [2.081107, 3.462237, 0.985446], [0.685218, 5.857947, 1.597198], [2.081107, 8.173621, 2.394898], [0.690662, 2.079097, 3.069389], [2.081107, 4.417978, 3.56315], [0.68688, 6.714205, 4.197808], [2.081107, 2.539901, 5.374816], [2.081107, 7.267483, 15.723573], [0.687735, 1.245057, 15.220377], [2.081107, 3.505009, 14.5513], [0.688399, 5.820421, 13.764077], [2.081107, -0.182691, 13.135545], [0.688347, 2.153674, 12.576968], [2.081107, 4.441662, 11.830389], [0.688229, 6.750547, 11.152276], [2.081107, 0.752135, 10.585498], [0.68821, 3.061374, 9.906838], [2.081107, 5.348516, 9.159683], [0.688249, 7.685244, 8.602953], [2.081107, 1.682964, 7.973567], [0.688056, 3.997225, 7.183646], [2.081107, 6.25948, 6.515976], [0.687916, 0.23853, 6.017595], [3.472796, 4.961757, 16.360698], [4.865787, 0.797223, 17.539527], [3.47991, 3.09719, 18.182854], [4.868772, 5.434569, 18.669813], [3.471097, -0.665839, 19.342904], [4.868428, 1.654555, 20.135765], [3.480712, 4.056204, 20.754427], [4.868489, 6.391076, 21.324729], [3.472289, 1.130268, 0.412459], [4.869894, 3.460906, 0.98156], [3.476997, 5.857947, 1.597198], [4.868523, 8.174374, 2.391047], [3.471552, 2.079097, 3.069389], [4.866974, 4.417658, 3.559596], [3.475334, 6.714205, 4.197808], [4.869332, 2.538085, 5.371618], [4.866045, 7.267003, 15.722163], [3.474479, 1.245057, 15.220377], [4.867953, 3.505311, 14.552125], [3.473815, 5.820421, 13.764077], [4.866735, -0.183082, 13.134754], [3.473867, 2.153674, 12.576968], [4.866934, 4.441282, 11.830389], [3.473985, 6.750547, 11.152276], [4.86671, 0.752326, 10.58556], [3.474005, 3.061374, 9.906838], [4.866781, 5.348062, 9.159629], [3.473965, 7.685244, 8.602953], [4.866829, 1.683631, 7.97299], [3.474158, 3.997225, 7.183646], [4.86706, 6.258821, 6.517098], [3.474298, 0.23853, 6.017595], [6.259896, 4.968435, 16.362626], [7.654005, 0.797223, 17.539527], [6.259896, 3.093868, 18.168687], [7.651021, 5.434569, 18.669813], [6.259896, -0.663353, 19.343797], [7.651365, 1.654555, 20.135765], [6.259896, 4.056728, 20.739639], [7.651303, 6.391076, 21.324729], [6.259896, 1.122984, 0.404395], [7.649898, 3.460906, 0.98156], [6.259896, 5.856159, 1.596802], [7.651269, 8.174374, 2.391047], [6.259896, 2.087317, 3.055353], [7.652818, 4.417658, 3.559596], [6.259896, 6.720463, 4.199854], [7.65046, 2.538085, 5.371618], [7.653748, 7.267003, 15.722163], [6.259896, 1.243503, 15.220185], [7.651839, 3.505311, 14.552125], [6.259896, 5.820501, 13.763352], [7.653058, -0.183082, 13.134754], [6.259896, 2.153491, 12.577124], [7.652858, 4.441282, 11.830389], [6.259896, 6.750423, 11.152405], [7.653083, 0.752326, 10.58556], [6.259896, 3.061085, 9.906977], [7.653011, 5.348062, 9.159629], [6.259896, 7.684687, 8.605452], [7.652963, 1.683631, 7.97299], [6.259896, 3.996907, 7.183563], [7.652733, 6.258821, 6.517098], [6.259896, 0.237209, 6.022504]]}, "relaxed_by_dft_angstrom": {"symbols": ["Pt", "Pt", "Pt", "Pt", "Pt", "Pt", "Pt", "Pt", "Pt", "Pt", "Pt", "Pt", "Pt", "Pt", "Pt", "Pt", "Pt", "Pt", "Pt", "Pt", "Pt", "Pt", "Pt", "Pt", "Pt", "Pt", "Pt", "Pt", "Pt", "Pt", "Pt", "Pt", "Pt", "Pt", "Pt", "Pt", "Pt", "Pt", "Pt", "Pt", "Pt", "Pt", "Pt", "Pt", "Pt", "Pt", "Pt", "Pt", "Pt", "Pt", "Pt", "Pt", "Pt", "Pt", "Pt", "Pt", "Pt", "Pt", "Pt", "Pt", "Pt", "Pt", "Pt", "Pt", "Pt", "Pt", "Pt", "Pt", "Pt", "Pt", "Pd", "Pt", "Pt", "Pt", "Pt", "Pt", "Pt", "Pt", "Pt", "Pt", "Pt", "Pt", "Pt", "Pt", "Pt", "Pt", "Pt", "Pt", "Pt", "Pt", "Pt", "Pt", "Pt", "Pt", "Pt", "Pt"], "cell": [[8.357578, 0.0, 0.0], [0.0, 8.357578, 0.0], [0.0, -0.835758, 21.700238]], "positions": [[0.689418, 4.961757, 16.360698], [2.081107, 0.801278, 17.538236], [0.682304, 3.09719, 18.182854], [2.081107, 5.425776, 18.675835], [0.691118, -0.665839, 19.342904], [2.081107, 1.657995, 20.136713], [0.681502, 4.056204, 20.754427], [2.081107, 6.392287, 21.328725], [0.689925, 1.130268, 0.412459], [2.081107, 3.462237, 0.985446], [0.685218, 5.857947, 1.597198], [2.081107, 8.173621, 2.394898], [0.690662, 2.079097, 3.069389], [2.081107, 4.417978, 3.56315], [0.68688, 6.714205, 4.197808], [2.081107, 2.539901, 5.374816], [2.081107, 7.267483, 15.723573], [0.687735, 1.245057, 15.220377], [2.081107, 3.505009, 14.5513], [0.688399, 5.820421, 13.764077], [2.081107, -0.182691, 13.135545], [0.688347, 2.153674, 12.576968], [2.081107, 4.441662, 11.830389], [0.688229, 6.750547, 11.152276], [2.081107, 0.752135, 10.585498], [0.68821, 3.061374, 9.906838], [2.081107, 5.348516, 9.159683], [0.688249, 7.685244, 8.602953], [2.081107, 1.682964, 7.973567], [0.688056, 3.997225, 7.183646], [2.081107, 6.25948, 6.515976], [0.687916, 0.23853, 6.017595], [3.472796, 4.961757, 16.360698], [4.865787, 0.797223, 17.539527], [3.47991, 3.09719, 18.182854], [4.868772, 5.434569, 18.669813], [3.471097, -0.665839, 19.342904], [4.868428, 1.654555, 20.135765], [3.480712, 4.056204, 20.754427], [4.868489, 6.391076, 21.324729], [3.472289, 1.130268, 0.412459], [4.869894, 3.460906, 0.98156], [3.476997, 5.857947, 1.597198], [4.868523, 8.174374, 2.391047], [3.471552, 2.079097, 3.069389], [4.866974, 4.417658, 3.559596], [3.475334, 6.714205, 4.197808], [4.869332, 2.538085, 5.371618], [4.866045, 7.267003, 15.722163], [3.474479, 1.245057, 15.220377], [4.867953, 3.505311, 14.552125], [3.473815, 5.820421, 13.764077], [4.866735, -0.183082, 13.134754], [3.473867, 2.153674, 12.576968], [4.866934, 4.441282, 11.830389], [3.473985, 6.750547, 11.152276], [4.86671, 0.752326, 10.58556], [3.474005, 3.061374, 9.906838], [4.866781, 5.348062, 9.159629], [3.473965, 7.685244, 8.602953], [4.866829, 1.683631, 7.97299], [3.474158, 3.997225, 7.183646], [4.86706, 6.258821, 6.517098], [3.474298, 0.23853, 6.017595], [6.259896, 4.968435, 16.362626], [7.654005, 0.797223, 17.539527], [6.259896, 3.093868, 18.168687], [7.651021, 5.434569, 18.669813], [6.259896, -0.663353, 19.343797], [7.651365, 1.654555, 20.135765], [6.259896, 4.056728, 20.739639], [7.651303, 6.391076, 21.324729], [6.259896, 1.122984, 0.404395], [7.649898, 3.460906, 0.98156], [6.259896, 5.856159, 1.596802], [7.651269, 8.174374, 2.391047], [6.259896, 2.087317, 3.055353], [7.652818, 4.417658, 3.559596], [6.259896, 6.720463, 4.199854], [7.65046, 2.538085, 5.371618], [7.653748, 7.267003, 15.722163], [6.259896, 1.243503, 15.220185], [7.651839, 3.505311, 14.552125], [6.259896, 5.820501, 13.763352], [7.653058, -0.183082, 13.134754], [6.259896, 2.153491, 12.577124], [7.652858, 4.441282, 11.830389], [6.259896, 6.750423, 11.152405], [7.653083, 0.752326, 10.58556], [6.259896, 3.061085, 9.906977], [7.653011, 5.348062, 9.159629], [6.259896, 7.684687, 8.605452], [7.652963, 1.683631, 7.97299], [6.259896, 3.996907, 7.183563], [7.652733, 6.258821, 6.517098], [6.259896, 0.237209, 6.022504]]}}, {"cell": "Σ9(221) tilt boundary with one Pd", "site": "in place of one Pt, 0.0 Å from site 5, with like sites only 2.76 Å apart, 12 neighbours at 2.75–2.91 Å and the next at 3.80", "energy_from_the_grain_eV": 0.019, "k_mesh": [4, 4, 2], "energy_eV": -1197974.8840174945, "stress_GPa": [[3.4583, -0.0, -0.0], [-0.0, 2.3756, 0.1353], [-0.0, 0.1353, -1.1098]], "total_site_moment_bohr_magnetons": 0.0, "start_made_by": "relaxation in the learned potential PET-OMat", "start_angstrom": {"symbols": ["Pt", "Pt", "Pt", "Pt", "Pt", "Pt", "Pt", "Pt", "Pt", "Pt", "Pt", "Pt", "Pt", "Pt", "Pt", "Pt", "Pt", "Pt", "Pt", "Pt", "Pt", "Pt", "Pt", "Pt", "Pt", "Pt", "Pt", "Pt", "Pt", "Pt", "Pt", "Pt", "Pt", "Pt", "Pt", "Pt", "Pt", "Pt", "Pt", "Pt", "Pd", "Pt", "Pt", "Pt", "Pt", "Pt", "Pt", "Pt", "Pt", "Pt", "Pt", "Pt", "Pt", "Pt", "Pt", "Pt", "Pt", "Pt", "Pt", "Pt", "Pt", "Pt", "Pt", "Pt", "Pt", "Pt", "Pt", "Pt", "Pt", "Pt", "Pt", "Pt", "Pt", "Pt", "Pt", "Pt", "Pt", "Pt", "Pt", "Pt", "Pt", "Pt", "Pt", "Pt", "Pt", "Pt", "Pt", "Pt", "Pt", "Pt", "Pt", "Pt", "Pt", "Pt", "Pt", "Pt"], "cell": [[8.357578, 0.0, 0.0], [0.0, 8.357578, 0.0], [0.0, -0.835758, 21.700238]], "positions": [[0.687313, 4.970622, 16.361698], [2.08234, 0.796378, 17.539663], [0.689204, 3.095931, 18.169849], [2.081418, 5.427743, 18.675876], [0.690665, -0.663073, 19.346923], [2.081704, 1.651526, 20.13589], [0.685143, 4.039573, 20.75382], [2.077991, 6.382073, 21.325169], [0.698315, 1.115872, 0.407325], [2.083335, 3.454759, 0.984254], [0.686836, 5.863141, 1.600973], [2.08251, 8.180492, 2.398037], [0.691264, 2.082888, 3.05688], [2.081121, 4.419967, 3.561831], [0.684463, 6.713246, 4.202136], [2.079676, 2.536464, 5.370908], [2.080828, 7.270022, 15.720877], [0.687952, 1.24931, 15.221557], [2.081367, 3.509042, 14.552972], [0.688197, 5.823188, 13.762604], [2.081057, -0.180018, 13.134531], [0.688324, 2.156122, 12.577312], [2.081131, 4.4431, 11.830162], [0.688144, 6.7521, 11.151492], [2.081089, 0.75424, 10.585458], [0.688054, 3.062745, 9.906251], [2.081301, 5.349087, 9.159196], [0.688217, 7.686428, 8.603817], [2.081259, 1.684813, 7.972924], [0.688225, 3.997467, 7.181575], [2.082133, 6.259772, 6.517179], [0.688572, 0.238675, 6.019777], [3.474037, 4.969451, 16.363986], [4.865733, 0.796378, 17.539663], [3.474037, 3.093378, 18.178739], [4.866656, 5.427743, 18.675876], [3.474037, -0.662952, 19.350403], [4.866369, 1.651526, 20.13589], [3.474037, 4.048884, 20.756708], [4.870083, 6.382073, 21.325169], [3.474037, 1.112097, 0.402567], [4.864738, 3.454759, 0.984254], [3.474037, 5.864896, 1.599759], [4.865564, 8.180492, 2.398037], [3.474037, 2.094923, 3.054198], [4.866952, 4.419967, 3.561831], [3.474037, 6.719182, 4.196666], [4.868397, 2.536464, 5.370908], [4.867245, 7.270022, 15.720877], [3.474037, 1.247658, 15.221136], [4.866707, 3.509042, 14.552972], [3.474037, 5.822836, 13.763688], [4.867017, -0.180018, 13.134531], [3.474037, 2.15627, 12.577579], [4.866942, 4.4431, 11.830162], [3.474037, 6.752241, 11.15209], [4.866985, 0.75424, 10.585458], [3.474037, 3.062998, 9.906435], [4.866772, 5.349087, 9.159196], [3.474037, 7.68678, 8.603873], [4.866815, 1.684813, 7.972924], [3.474037, 3.997, 7.181787], [4.86594, 6.259772, 6.517179], [3.474037, 0.239456, 6.018237], [6.260761, 4.970622, 16.361698], [7.652826, 0.79669, 17.539871], [6.258869, 3.095931, 18.169849], [7.652826, 5.428472, 18.675426], [6.257409, -0.663073, 19.346923], [7.652826, 1.648924, 20.137979], [6.26293, 4.039573, 20.75382], [7.652826, 6.389001, 21.325999], [6.249758, 1.115872, 0.407325], [7.652826, 3.447816, 0.986845], [6.261238, 5.863141, 1.600973], [7.652826, 8.17761, 2.389774], [6.256809, 2.082888, 3.05688], [7.652826, 4.416645, 3.560199], [6.26361, 6.713246, 4.202136], [7.652826, 2.535086, 5.368251], [7.652826, 7.271185, 15.720237], [6.260121, 1.24931, 15.221557], [7.652826, 3.509206, 14.55145], [6.259877, 5.823188, 13.762604], [7.652826, -0.179847, 13.134073], [6.259749, 2.156122, 12.577312], [7.652826, 4.443292, 11.829331], [6.259929, 6.7521, 11.151492], [7.652826, 0.754412, 10.585061], [6.26002, 3.062745, 9.906251], [7.652826, 5.349094, 9.157883], [6.259856, 7.686428, 8.603817], [7.652826, 1.685539, 7.971974], [6.259848, 3.997467, 7.181575], [7.652826, 6.259821, 6.517686], [6.259502, 0.238675, 6.019777]]}, "relaxed_by_dft_angstrom": {"symbols": ["Pt", "Pt", "Pt", "Pt", "Pt", "Pt", "Pt", "Pt", "Pt", "Pt", "Pt", "Pt", "Pt", "Pt", "Pt", "Pt", "Pt", "Pt", "Pt", "Pt", "Pt", "Pt", "Pt", "Pt", "Pt", "Pt", "Pt", "Pt", "Pt", "Pt", "Pt", "Pt", "Pt", "Pt", "Pt", "Pt", "Pt", "Pt", "Pt", "Pt", "Pd", "Pt", "Pt", "Pt", "Pt", "Pt", "Pt", "Pt", "Pt", "Pt", "Pt", "Pt", "Pt", "Pt", "Pt", "Pt", "Pt", "Pt", "Pt", "Pt", "Pt", "Pt", "Pt", "Pt", "Pt", "Pt", "Pt", "Pt", "Pt", "Pt", "Pt", "Pt", "Pt", "Pt", "Pt", "Pt", "Pt", "Pt", "Pt", "Pt", "Pt", "Pt", "Pt", "Pt", "Pt", "Pt", "Pt", "Pt", "Pt", "Pt", "Pt", "Pt", "Pt", "Pt", "Pt", "Pt"], "cell": [[8.357578, 0.0, 0.0], [0.0, 8.357578, 0.0], [0.0, -0.835758, 21.700238]], "positions": [[0.687764, 4.977113, 16.366516], [2.082745, 0.799138, 17.538272], [0.687745, 3.094867, 18.166038], [2.081746, 5.427018, 18.683014], [0.690176, -0.663831, 19.346414], [2.08088, 1.65034, 20.135347], [0.684337, 4.03546, 20.75322], [2.077809, 6.382833, 21.326892], [0.699112, 1.116144, 0.408268], [2.083091, 3.455536, 0.982288], [0.687447, 5.865001, 1.600103], [2.081664, 8.175906, 2.400094], [0.691333, 2.079732, 3.053472], [2.080922, 4.417315, 3.558019], [0.683855, 6.705934, 4.205651], [2.080295, 2.535725, 5.367537], [2.081247, 7.269305, 15.723017], [0.688239, 1.248928, 15.219906], [2.081381, 3.508719, 14.555498], [0.688351, 5.821963, 13.764641], [2.081129, -0.179593, 13.136825], [0.688215, 2.156064, 12.575925], [2.081088, 4.442441, 11.830951], [0.688201, 6.753805, 11.154304], [2.081106, 0.754562, 10.582518], [0.688191, 3.064973, 9.905161], [2.08142, 5.352022, 9.161381], [0.688255, 7.688338, 8.601328], [2.081421, 1.687615, 7.970511], [0.687956, 4.000067, 7.180676], [2.081847, 6.261526, 6.519447], [0.68863, 0.240376, 6.015527], [3.474037, 4.973403, 16.36878], [4.865329, 0.799138, 17.538272], [3.474037, 3.092595, 18.17799], [4.866327, 5.427018, 18.683014], [3.474037, -0.661506, 19.353478], [4.867194, 1.65034, 20.135347], [3.474037, 4.046152, 20.757171], [4.870264, 6.382833, 21.326892], [3.474037, 1.110924, 0.40526], [4.864983, 3.455536, 0.982288], [3.474037, 5.866257, 1.599793], [4.86641, 8.175906, 2.400094], [3.474037, 2.092753, 3.045814], [4.867152, 4.417315, 3.558019], [3.474037, 6.709667, 4.200771], [4.867779, 2.535725, 5.367537], [4.866827, 7.269305, 15.723017], [3.474037, 1.247091, 15.220547], [4.866693, 3.508719, 14.555498], [3.474037, 5.820971, 13.765684], [4.866945, -0.179593, 13.136825], [3.474037, 2.155578, 12.576467], [4.866985, 4.442441, 11.830951], [3.474037, 6.753565, 11.15542], [4.866968, 0.754562, 10.582518], [3.474037, 3.064914, 9.905082], [4.866653, 5.352022, 9.161381], [3.474037, 7.688659, 8.601457], [4.866652, 1.687615, 7.970511], [3.474037, 4.000494, 7.180181], [4.866227, 6.261526, 6.519447], [3.474037, 0.240537, 6.013499], [6.260309, 4.977113, 16.366516], [7.652826, 0.798133, 17.537244], [6.260328, 3.094867, 18.166038], [7.652826, 5.42575, 18.682721], [6.257898, -0.663831, 19.346414], [7.652826, 1.643334, 20.135676], [6.263737, 4.03546, 20.75322], [7.652826, 6.388869, 21.327977], [6.248961, 1.116144, 0.408268], [7.652826, 3.449496, 0.98519], [6.260626, 5.865001, 1.600103], [7.652826, 8.174673, 2.390165], [6.256741, 2.079732, 3.053472], [7.652826, 4.41526, 3.555565], [6.264218, 6.705934, 4.205651], [7.652826, 2.535645, 5.36516], [7.652826, 7.271522, 15.720554], [6.259835, 1.248928, 15.219906], [7.652826, 3.509374, 14.554271], [6.259722, 5.821963, 13.764641], [7.652826, -0.179106, 13.135273], [6.259859, 2.156064, 12.575925], [7.652826, 4.443113, 11.830369], [6.259873, 6.753805, 11.154304], [7.652826, 0.754863, 10.58208], [6.259882, 3.064973, 9.905161], [7.652826, 5.351942, 9.160445], [6.259819, 7.688338, 8.601328], [7.652826, 1.68805, 7.970285], [6.260118, 4.000067, 7.180676], [7.652826, 6.261775, 6.519835], [6.259443, 0.240376, 6.015527]]}}, {"cell": "Σ9(221) tilt boundary with one Pd", "site": "in place of one Pt, 0.1 Å from site 3, with like sites only 2.79 Å apart, 10 neighbours at 2.62–2.83 Å and the next at 3.38", "energy_from_the_grain_eV": 0.043, "k_mesh": [4, 4, 2], "energy_eV": -1197974.8600519733, "stress_GPa": [[3.4407, -0.0, -0.0], [-0.0, 2.3285, 0.032], [-0.0, 0.032, -1.1192]], "total_site_moment_bohr_magnetons": 0.0, "start_made_by": "relaxation in the learned potential PET-OMat", "start_angstrom": {"symbols": ["Pt", "Pt", "Pt", "Pt", "Pt", "Pt", "Pt", "Pt", "Pt", "Pt", "Pt", "Pt", "Pt", "Pt", "Pt", "Pt", "Pt", "Pt", "Pt", "Pt", "Pt", "Pt", "Pt", "Pt", "Pt", "Pt", "Pt", "Pt", "Pt", "Pt", "Pt", "Pt", "Pt", "Pt", "Pt", "Pt", "Pt", "Pt", "Pt", "Pt", "Pt", "Pt", "Pt", "Pt", "Pt", "Pt", "Pt", "Pt", "Pt", "Pt", "Pt", "Pt", "Pt", "Pt", "Pt", "Pt", "Pt", "Pt", "Pt", "Pt", "Pt", "Pt", "Pt", "Pt", "Pt", "Pt", "Pt", "Pt", "Pt", "Pt", "Pt", "Pt", "Pt", "Pt", "Pt", "Pt", "Pt", "Pt", "Pt", "Pt", "Pt", "Pt", "Pt", "Pt", "Pt", "Pt", "Pt", "Pt", "Pt", "Pt", "Pt", "Pt", "Pt", "Pt", "Pt", "Pd"], "cell": [[8.357578, 0.0, 0.0], [0.0, 8.357578, 0.0], [0.0, -0.835758, 21.700238]], "positions": [[0.688199, 4.962325, 16.361341], [2.081107, 0.7934, 17.537873], [0.688313, 3.088438, 18.177914], [2.081107, 5.421342, 18.673425], [0.688234, -0.669174, 19.341686], [2.081107, 1.644778, 20.141134], [0.688543, 4.049666, 20.752852], [2.081107, 6.389375, 21.328387], [0.688358, 1.113697, 0.419044], [2.081107, 3.453012, 0.98863], [0.68889, 5.85902, 1.599941], [2.081107, 8.171371, 2.407888], [0.685156, 2.076832, 3.074093], [2.081107, 4.418858, 3.5614], [0.68386, 6.712416, 4.21011], [2.081107, 2.550811, 5.379972], [2.081107, 7.265724, 15.720951], [0.688031, 1.244544, 15.219024], [2.081107, 3.504845, 14.551488], [0.688156, 5.821126, 13.762953], [2.081107, -0.180403, 13.134925], [0.687464, 2.155269, 12.573805], [2.081107, 4.445033, 11.831463], [0.687749, 6.757133, 11.152995], [2.081107, 0.75527, 10.58382], [0.688109, 3.066814, 9.909959], [2.081107, 5.359133, 9.16498], [0.685959, 7.695409, 8.597779], [2.081107, 1.688693, 7.974209], [0.691358, 4.003328, 7.201588], [2.081107, 6.270818, 6.522174], [0.684884, 0.252572, 6.015617], [3.474015, 4.962325, 16.361341], [4.867288, 0.793621, 17.536619], [3.473901, 3.088438, 18.177914], [4.86695, 5.422505, 18.670901], [3.473981, -0.669174, 19.341686], [4.867686, 1.64296, 20.138219], [3.473671, 4.049666, 20.752852], [4.866536, 6.38906, 21.32694], [3.473857, 1.113697, 0.419044], [4.868183, 3.446387, 0.980368], [3.473325, 5.85902, 1.599941], [4.87054, 8.164799, 2.411778], [3.477058, 2.076832, 3.074093], [4.860348, 4.406557, 3.540636], [3.478355, 6.712416, 4.21011], [4.85613, 2.580266, 5.385502], [4.866489, 7.265618, 15.720216], [3.474183, 1.244544, 15.219024], [4.866833, 3.504864, 14.548283], [3.474058, 5.821126, 13.762953], [4.867314, -0.17905, 13.132748], [3.47475, 2.155269, 12.573805], [4.86843, 4.445669, 11.827255], [3.474465, 6.757133, 11.152995], [4.869717, 0.75448, 10.575336], [3.474106, 3.066814, 9.909959], [4.870635, 5.362966, 9.16155], [3.476255, 7.695409, 8.597779], [4.872983, 1.684712, 7.961011], [3.470857, 4.003328, 7.201588], [4.866618, 6.274609, 6.521244], [3.47733, 0.252572, 6.015617], [6.259896, 4.962883, 16.357846], [7.652505, 0.793621, 17.536619], [6.259896, 3.089503, 18.175235], [7.652842, 5.422505, 18.670901], [6.259896, -0.669563, 19.341637], [7.652107, 1.64296, 20.138219], [6.259896, 4.048838, 20.748833], [7.653256, 6.38906, 21.32694], [6.259896, 1.111317, 0.423933], [7.651609, 3.446387, 0.980368], [6.259896, 5.85317, 1.590478], [7.649252, 8.164799, 2.411778], [6.259896, 2.065106, 3.091836], [7.659444, 4.406557, 3.540636], [6.259896, 6.654665, 4.203233], [7.663663, 2.580266, 5.385502], [7.653304, 7.265618, 15.720216], [6.259896, 1.244543, 15.217567], [7.65296, 3.504864, 14.548283], [6.259896, 5.821988, 13.762541], [7.652478, -0.17905, 13.132748], [6.259896, 2.155717, 12.569548], [7.651362, 4.445669, 11.827255], [6.259896, 6.75723, 11.153219], [7.650076, 0.75448, 10.575336], [6.259896, 3.065264, 9.897872], [7.649158, 5.362966, 9.16155], [6.259896, 7.702508, 8.573513], [7.64681, 1.684712, 7.961011], [6.259896, 4.010905, 7.185018], [7.653175, 6.274609, 6.521244], [6.259896, 0.260424, 5.944071]]}, "relaxed_by_dft_angstrom": {"symbols": ["Pt", "Pt", "Pt", "Pt", "Pt", "Pt", "Pt", "Pt", "Pt", "Pt", "Pt", "Pt", "Pt", "Pt", "Pt", "Pt", "Pt", "Pt", "Pt", "Pt", "Pt", "Pt", "Pt", "Pt", "Pt", "Pt", "Pt", "Pt", "Pt", "Pt", "Pt", "Pt", "Pt", "Pt", "Pt", "Pt", "Pt", "Pt", "Pt", "Pt", "Pt", "Pt", "Pt", "Pt", "Pt", "Pt", "Pt", "Pt", "Pt", "Pt", "Pt", "Pt", "Pt", "Pt", "Pt", "Pt", "Pt", "Pt", "Pt", "Pt", "Pt", "Pt", "Pt", "Pt", "Pt", "Pt", "Pt", "Pt", "Pt", "Pt", "Pt", "Pt", "Pt", "Pt", "Pt", "Pt", "Pt", "Pt", "Pt", "Pt", "Pt", "Pt", "Pt", "Pt", "Pt", "Pt", "Pt", "Pt", "Pt", "Pt", "Pt", "Pt", "Pt", "Pt", "Pt", "Pd"], "cell": [[8.357578, 0.0, 0.0], [0.0, 8.357578, 0.0], [0.0, -0.835758, 21.700238]], "positions": [[0.688199, 4.962325, 16.361341], [2.081107, 0.7934, 17.537873], [0.688313, 3.088438, 18.177914], [2.081107, 5.421342, 18.673425], [0.688234, -0.669174, 19.341686], [2.081107, 1.644778, 20.141134], [0.688543, 4.049666, 20.752852], [2.081107, 6.389375, 21.328387], [0.688358, 1.113697, 0.419044], [2.081107, 3.453012, 0.98863], [0.68889, 5.85902, 1.599941], [2.081107, 8.171371, 2.407888], [0.685156, 2.076832, 3.074093], [2.081107, 4.418858, 3.5614], [0.68386, 6.712416, 4.21011], [2.081107, 2.550811, 5.379972], [2.081107, 7.265724, 15.720951], [0.688031, 1.244544, 15.219024], [2.081107, 3.504845, 14.551488], [0.688156, 5.821126, 13.762953], [2.081107, -0.180403, 13.134925], [0.687464, 2.155269, 12.573805], [2.081107, 4.445033, 11.831463], [0.687749, 6.757133, 11.152995], [2.081107, 0.75527, 10.58382], [0.688109, 3.066814, 9.909959], [2.081107, 5.359133, 9.16498], [0.685959, 7.695409, 8.597779], [2.081107, 1.688693, 7.974209], [0.691358, 4.003328, 7.201588], [2.081107, 6.270818, 6.522174], [0.684884, 0.252572, 6.015617], [3.474015, 4.962325, 16.361341], [4.867288, 0.793621, 17.536619], [3.473901, 3.088438, 18.177914], [4.86695, 5.422505, 18.670901], [3.473981, -0.669174, 19.341686], [4.867686, 1.64296, 20.138219], [3.473671, 4.049666, 20.752852], [4.866536, 6.38906, 21.32694], [3.473857, 1.113697, 0.419044], [4.868183, 3.446387, 0.980368], [3.473325, 5.85902, 1.599941], [4.87054, 8.164799, 2.411778], [3.477058, 2.076832, 3.074093], [4.860348, 4.406557, 3.540636], [3.478355, 6.712416, 4.21011], [4.85613, 2.580266, 5.385502], [4.866489, 7.265618, 15.720216], [3.474183, 1.244544, 15.219024], [4.866833, 3.504864, 14.548283], [3.474058, 5.821126, 13.762953], [4.867314, -0.17905, 13.132748], [3.47475, 2.155269, 12.573805], [4.86843, 4.445669, 11.827255], [3.474465, 6.757133, 11.152995], [4.869717, 0.75448, 10.575336], [3.474106, 3.066814, 9.909959], [4.870635, 5.362966, 9.16155], [3.476255, 7.695409, 8.597779], [4.872983, 1.684712, 7.961011], [3.470857, 4.003328, 7.201588], [4.866618, 6.274609, 6.521244], [3.47733, 0.252572, 6.015617], [6.259896, 4.962883, 16.357846], [7.652505, 0.793621, 17.536619], [6.259896, 3.089503, 18.175235], [7.652842, 5.422505, 18.670901], [6.259896, -0.669563, 19.341637], [7.652107, 1.64296, 20.138219], [6.259896, 4.048838, 20.748833], [7.653256, 6.38906, 21.32694], [6.259896, 1.111317, 0.423933], [7.651609, 3.446387, 0.980368], [6.259896, 5.85317, 1.590478], [7.649252, 8.164799, 2.411778], [6.259896, 2.065106, 3.091836], [7.659444, 4.406557, 3.540636], [6.259896, 6.654665, 4.203233], [7.663663, 2.580266, 5.385502], [7.653304, 7.265618, 15.720216], [6.259896, 1.244543, 15.217567], [7.65296, 3.504864, 14.548283], [6.259896, 5.821988, 13.762541], [7.652478, -0.17905, 13.132748], [6.259896, 2.155717, 12.569548], [7.651362, 4.445669, 11.827255], [6.259896, 6.75723, 11.153219], [7.650076, 0.75448, 10.575336], [6.259896, 3.065264, 9.897872], [7.649158, 5.362966, 9.16155], [6.259896, 7.702508, 8.573513], [7.64681, 1.684712, 7.961011], [6.259896, 4.010905, 7.185018], [7.653175, 6.274609, 6.521244], [6.259896, 0.260424, 5.944071]]}}, {"cell": "clean Σ5(100) twist boundary", "k_mesh": [4, 4, 2], "energy_eV": -1253672.4821451278, "stress_GPa": [[2.4129, -0.0, 0.0], [-0.0, 2.4129, -0.0], [0.0, -0.0, -0.9947]], "total_site_moment_bohr_magnetons": 0.0, "start_made_by": "relaxation in the learned potential PET-OMat", "start_angstrom": {"symbols": ["Pt", "Pt", "Pt", "Pt", "Pt", "Pt", "Pt", "Pt", "Pt", "Pt", "Pt", "Pt", "Pt", "Pt", "Pt", "Pt", "Pt", "Pt", "Pt", "Pt", "Pt", "Pt", "Pt", "Pt", "Pt", "Pt", "Pt", "Pt", "Pt", "Pt", "Pt", "Pt", "Pt", "Pt", "Pt", "Pt", "Pt", "Pt", "Pt", "Pt", "Pt", "Pt", "Pt", "Pt", "Pt", "Pt", "Pt", "Pt", "Pt", "Pt", "Pt", "Pt", "Pt", "Pt", "Pt", "Pt", "Pt", "Pt", "Pt", "Pt", "Pt", "Pt", "Pt", "Pt", "Pt", "Pt", "Pt", "Pt", "Pt", "Pt", "Pt", "Pt", "Pt", "Pt", "Pt", "Pt", "Pt", "Pt", "Pt", "Pt", "Pt", "Pt", "Pt", "Pt", "Pt", "Pt", "Pt", "Pt", "Pt", "Pt", "Pt", "Pt", "Pt", "Pt", "Pt", "Pt", "Pt", "Pt", "Pt", "Pt"], "cell": [[8.357578, -2.785859, 0.0], [2.785859, 8.357578, 0.0], [0.0, 0.0, 20.254744]], "positions": [[8.416863, 2.806473, 16.38125], [2.733292, 2.79215, 16.38125], [2.79638, 5.529245, 16.38125], [5.575078, 2.799312, 16.063227], [8.353775, 0.069378, 16.38125], [9.761777, 4.234107, 18.28281], [4.224013, 4.184331, 18.28281], [6.926142, 1.414292, 18.28281], [1.388378, 1.364517, 18.28281], [1.396289, 4.192241, 18.35527], [8.360937, -2.772407, 0.010568], [8.36079, -0.001973, 0.010568], [8.345511, 2.799459, 0.010568], [2.804644, 2.799164, 0.010568], [2.789365, 5.600597, 0.010568], [1.388378, 1.364517, 1.993071], [9.753866, 1.406382, 1.92061], [9.761777, 4.234107, 1.993071], [4.224013, 4.184331, 1.993071], [6.926142, 1.414292, 1.993071], [2.733292, 2.79215, 3.894631], [2.79638, 5.529245, 3.894631], [8.360937, -2.772407, 4.212654], [8.353775, 0.069378, 3.894631], [8.416863, 2.806473, 3.894631], [3.107089, 6.461373, 14.022003], [8.043066, -0.862749, 14.022003], [7.484735, 3.117183, 14.022003], [9.753866, 1.406382, 14.340026], [3.66542, 2.481441, 14.022003], [7.842003, 1.109005, 12.120443], [1.693665, 2.280378, 12.120443], [9.45649, 3.318245, 12.120443], [3.308152, 4.489618, 12.120443], [8.360937, -2.772407, 12.047982], [9.753866, 1.406382, 10.13794], [3.612547, 2.529863, 10.13794], [3.058666, 6.4085, 10.13794], [8.091489, -0.809877, 10.13794], [7.537608, 3.06876, 10.13794], [3.308152, 4.489618, 8.155438], [5.575078, 2.799312, 8.227898], [7.842003, 1.109005, 8.155438], [1.693665, 2.280378, 8.155438], [9.45649, 3.318245, 8.155438], [8.043066, -0.862749, 6.253878], [7.484735, 3.117183, 6.253878], [9.753866, 1.406382, 5.935855], [3.66542, 2.481441, 6.253878], [3.107089, 6.461373, 6.253878], [2.845144, 0.020614, 16.38125], [8.305011, 5.578009, 16.38125], [5.582239, -0.042474, 16.38125], [8.360937, -2.772407, 16.063227], [5.567916, 5.641097, 16.38125], [4.190058, 1.448247, 18.28281], [7.009873, -1.387388, 18.28281], [4.140283, 6.986011, 18.28281], [6.960097, 4.150376, 18.28281], [4.182148, -1.379477, 18.35527], [5.575078, 2.799312, 0.010568], [5.57493, 5.569745, 0.010568], [2.773793, 0.0136, 0.010568], [8.376362, 5.585024, 0.010568], [5.575225, 0.028878, 0.010568], [6.960097, 4.150376, 1.993071], [4.182148, -1.379477, 1.92061], [4.190058, 1.448247, 1.993071], [7.009873, -1.387388, 1.993071], [4.140283, 6.986011, 1.993071], [8.305011, 5.578009, 3.894631], [5.582239, -0.042474, 3.894631], [5.575078, 2.799312, 4.212654], [5.567916, 5.641097, 3.894631], [2.845144, 0.020614, 3.894631], [5.892948, 0.889654, 14.022003], [5.257207, 4.708969, 14.022003], [1.913017, 0.331323, 14.022003], [4.182148, -1.379477, 14.340026], [9.237138, 5.2673, 14.022003], [5.056144, 6.680724, 12.120443], [7.265384, 5.066238, 12.120443], [3.884771, 0.532386, 12.120443], [6.094011, -1.0821, 12.120443], [5.575078, 2.799312, 12.047982], [4.182148, -1.379477, 10.13794], [9.184266, 5.315723, 10.13794], [5.844526, 0.836781, 10.13794], [5.305629, 4.761842, 10.13794], [1.965889, 0.282901, 10.13794], [6.094011, -1.0821, 8.155438], [8.360937, -2.772407, 8.227898], [5.056144, 6.680724, 8.155438], [7.265384, 5.066238, 8.155438], [3.884771, 0.532386, 8.155438], [5.257207, 4.708969, 6.253878], [1.913017, 0.331323, 6.253878], [4.182148, -1.379477, 5.935855], [9.237138, 5.2673, 6.253878], [5.892948, 0.889654, 6.253878]]}, "relaxed_by_dft_angstrom": {"symbols": ["Pt", "Pt", "Pt", "Pt", "Pt", "Pt", "Pt", "Pt", "Pt", "Pt", "Pt", "Pt", "Pt", "Pt", "Pt", "Pt", "Pt", "Pt", "Pt", "Pt", "Pt", "Pt", "Pt", "Pt", "Pt", "Pt", "Pt", "Pt", "Pt", "Pt", "Pt", "Pt", "Pt", "Pt", "Pt", "Pt", "Pt", "Pt", "Pt", "Pt", "Pt", "Pt", "Pt", "Pt", "Pt", "Pt", "Pt", "Pt", "Pt", "Pt", "Pt", "Pt", "Pt", "Pt", "Pt", "Pt", "Pt", "Pt", "Pt", "Pt", "Pt", "Pt", "Pt", "Pt", "Pt", "Pt", "Pt", "Pt", "Pt", "Pt", "Pt", "Pt", "Pt", "Pt", "Pt", "Pt", "Pt", "Pt", "Pt", "Pt", "Pt", "Pt", "Pt", "Pt", "Pt", "Pt", "Pt", "Pt", "Pt", "Pt", "Pt", "Pt", "Pt", "Pt", "Pt", "Pt", "Pt", "Pt", "Pt", "Pt"], "cell": [[8.357578, -2.785859, 0.0], [2.785859, 8.357578, 0.0], [0.0, 0.0, 20.254744]], "positions": [[8.420555, 2.809846, 16.383291], [2.7296, 2.788777, 16.383291], [2.799753, 5.525553, 16.383291], [5.575078, 2.799312, 16.02925], [8.350402, 0.07307, 16.383291], [9.752574, 4.247241, 18.284519], [4.237148, 4.193533, 18.284519], [6.913007, 1.40509, 18.284519], [1.397581, 1.351382, 18.284519], [1.396289, 4.192241, 18.360767], [8.360937, -2.772407, 0.010568], [8.372102, -0.00792, 0.010568], [8.339564, 2.788147, 0.010568], [2.810591, 2.810477, 0.010568], [2.778053, 5.606543, 0.010568], [1.397581, 1.351382, 1.991362], [9.753867, 1.406382, 1.915114], [9.752574, 4.247241, 1.991362], [4.237148, 4.193533, 1.991362], [6.913007, 1.40509, 1.991362], [2.7296, 2.788777, 3.892589], [2.799753, 5.525553, 3.892589], [8.360937, -2.772407, 4.246631], [8.350402, 0.07307, 3.892589], [8.420555, 2.809846, 3.892589], [3.112002, 6.462302, 14.019961], [8.038153, -0.863679, 14.019961], [7.483805, 3.122096, 14.019961], [9.753867, 1.406382, 14.374003], [3.66635, 2.476527, 14.019961], [7.84699, 1.093762, 12.118734], [1.708908, 2.285364, 12.118734], [9.441247, 3.313259, 12.118734], [3.303165, 4.504861, 12.118734], [8.360937, -2.772407, 12.042486], [9.753867, 1.406382, 10.13794], [3.614577, 2.542481, 10.13794], [3.046048, 6.41053, 10.13794], [8.104107, -0.811906, 10.13794], [7.535578, 3.056142, 10.13794], [3.303165, 4.504861, 8.157147], [5.575078, 2.799312, 8.233395], [7.84699, 1.093762, 8.157147], [1.708908, 2.285364, 8.157147], [9.441247, 3.313259, 8.157147], [8.038153, -0.863679, 6.255919], [7.483805, 3.122096, 6.255919], [9.753867, 1.406382, 5.901878], [3.66635, 2.476527, 6.255919], [3.112002, 6.462302, 6.255919], [2.848836, 0.023987, 16.383291], [8.301319, 5.574636, 16.383291], [5.585612, -0.046166, 16.383291], [8.360937, -2.772407, 16.02925], [5.564543, 5.644789, 16.383291], [4.180856, 1.461382, 18.284519], [7.023007, -1.378185, 18.284519], [4.127148, 6.976808, 18.284519], [6.969299, 4.137241, 18.284519], [4.182148, -1.379477, 18.360767], [5.575078, 2.799312, 0.010568], [5.586243, 5.563799, 0.010568], [2.767846, 0.002287, 0.010568], [8.382309, 5.596336, 0.010568], [5.563913, 0.034825, 0.010568], [6.969299, 4.137241, 1.991362], [4.182148, -1.379477, 1.915114], [4.180856, 1.461382, 1.991362], [7.023007, -1.378185, 1.991362], [4.127148, 6.976808, 1.991362], [8.301319, 5.574636, 3.892589], [5.585612, -0.046166, 3.892589], [5.575078, 2.799312, 4.246631], [5.564543, 5.644789, 3.892589], [2.848836, 0.023987, 3.892589], [5.897862, 0.890584, 14.019961], [5.252293, 4.70804, 14.019961], [1.912087, 0.336237, 14.019961], [4.182148, -1.379477, 14.374003], [9.238068, 5.262387, 14.019961], [5.06113, 6.665481, 12.118734], [7.280627, 5.071224, 12.118734], [3.869528, 0.5274, 12.118734], [6.089025, -1.066858, 12.118734], [5.575078, 2.799312, 12.042486], [4.182148, -1.379477, 10.13794], [9.186296, 5.328341, 10.13794], [5.831908, 0.838811, 10.13794], [5.318247, 4.759812, 10.13794], [1.963859, 0.270283, 10.13794], [6.089025, -1.066858, 8.157147], [8.360937, -2.772407, 8.233395], [5.06113, 6.665481, 8.157147], [7.280627, 5.071224, 8.157147], [3.869528, 0.5274, 8.157147], [5.252293, 4.70804, 6.255919], [1.912087, 0.336237, 6.255919], [4.182148, -1.379477, 5.901878], [9.238068, 5.262387, 6.255919], [5.897862, 0.890584, 6.255919]]}}, {"cell": "Σ5(100) twist boundary with one Pd", "site": "in place of one Pt, 0.0 Å from site 2, 12 neighbours at 2.81–2.95 Å and the next at 3.89", "energy_from_the_grain_eV": -0.02, "k_mesh": [4, 4, 2], "energy_eV": -1248121.5801216646, "stress_GPa": [[2.4123, -0.0, -0.0], [-0.0, 2.4123, 0.0], [-0.0, 0.0, -0.9642]], "total_site_moment_bohr_magnetons": 0.0, "start_made_by": "relaxation in the learned potential PET-OMat", "start_angstrom": {"symbols": ["Pt", "Pt", "Pt", "Pt", "Pt", "Pt", "Pt", "Pt", "Pt", "Pt", "Pt", "Pt", "Pt", "Pt", "Pt", "Pt", "Pt", "Pt", "Pt", "Pt", "Pt", "Pt", "Pt", "Pt", "Pt", "Pt", "Pt", "Pt", "Pt", "Pt", "Pt", "Pt", "Pt", "Pt", "Pt", "Pt", "Pt", "Pt", "Pt", "Pt", "Pt", "Pt", "Pt", "Pt", "Pt", "Pt", "Pt", "Pt", "Pt", "Pt", "Pt", "Pt", "Pt", "Pt", "Pt", "Pt", "Pt", "Pt", "Pt", "Pt", "Pt", "Pt", "Pt", "Pt", "Pt", "Pt", "Pt", "Pt", "Pt", "Pt", "Pt", "Pt", "Pd", "Pt", "Pt", "Pt", "Pt", "Pt", "Pt", "Pt", "Pt", "Pt", "Pt", "Pt", "Pt", "Pt", "Pt", "Pt", "Pt", "Pt", "Pt", "Pt", "Pt", "Pt", "Pt", "Pt", "Pt", "Pt", "Pt", "Pt"], "cell": [[8.357578, -2.785859, 0.0], [2.785859, 8.357578, 0.0], [0.0, 0.0, 20.254744]], "positions": [[8.420044, 2.812467, 16.38784], [2.731545, 2.793094, 16.38784], [2.800373, 5.530123, 16.388473], [5.575795, 2.80278, 16.035664], [8.351216, 0.075438, 16.388473], [9.752741, 4.250846, 18.288951], [4.238438, 4.19662, 18.290914], [6.913151, 1.40894, 18.290914], [1.398848, 1.354714, 18.288951], [1.397006, 4.19571, 18.36531], [8.361654, -2.768938, 0.016857], [8.374985, -0.006491, 0.013163], [8.339548, 2.791554, 0.01671], [2.812041, 2.814007, 0.01671], [2.776604, 5.612051, 0.013163], [1.39682, 1.356248, 1.997177], [9.754584, 1.409851, 1.920355], [9.754769, 4.249312, 1.997177], [4.236924, 4.197849, 1.996228], [6.914665, 1.407711, 1.996228], [2.720502, 2.788942, 3.899321], [2.814418, 5.521576, 3.898625], [8.361654, -2.768938, 4.252631], [8.337171, 0.083985, 3.898625], [8.431087, 2.816619, 3.899321], [3.112041, 6.46537, 14.024149], [8.039548, -0.859811, 14.024149], [7.484169, 3.126762, 14.024434], [9.754584, 1.409851, 14.379779], [3.66742, 2.478799, 14.024434], [7.847869, 1.09839, 12.12387], [1.709501, 2.287931, 12.122138], [9.442088, 3.317629, 12.122138], [3.30372, 4.50717, 12.12387], [8.361654, -2.768938, 12.04714], [9.754584, 1.409851, 10.142908], [3.615912, 2.546783, 10.141046], [3.047825, 6.412878, 10.143075], [8.103764, -0.807316, 10.143075], [7.535677, 3.058778, 10.141046], [3.30628, 4.508092, 8.159265], [5.575795, 2.80278, 8.231957], [7.845309, 1.097469, 8.159265], [1.704159, 2.288763, 8.165848], [9.44743, 3.316797, 8.165848], [8.036947, -0.859751, 6.26056], [7.485348, 3.116371, 6.261177], [9.754584, 1.409851, 5.907013], [3.666241, 2.48919, 6.261177], [3.114642, 6.465311, 6.26056], [2.848452, 0.027359, 16.388473], [8.303137, 5.578201, 16.388473], [5.585481, -0.041469, 16.38784], [8.361654, -2.768938, 16.03303], [5.566108, 5.647029, 16.38784], [4.181955, 1.465424, 18.290914], [7.023861, -1.374166, 18.288951], [4.127728, 6.979726, 18.288951], [6.969635, 4.140137, 18.290914], [4.182865, -1.376009, 18.36531], [5.575795, 2.80278, 0.023257], [5.587021, 5.566535, 0.01671], [2.766524, 0.00359, 0.013163], [8.385065, 5.60197, 0.013163], [5.564569, 0.039026, 0.01671], [6.970864, 4.141651, 1.996228], [4.182865, -1.376009, 1.920355], [4.180725, 1.46391, 1.996228], [7.022327, -1.376194, 1.997177], [4.129262, 6.981754, 1.997177], [8.29459, 5.564156, 3.898625], [5.589633, -0.052512, 3.899321], [5.575795, 2.80278, 4.227864], [5.561956, 5.658072, 3.899321], [2.856999, 0.041404, 3.898625], [5.899776, 0.894406, 14.024434], [5.251813, 4.711156, 14.024434], [1.913204, 0.339028, 14.024149], [4.182865, -1.376009, 14.379779], [9.238385, 5.266534, 14.024149], [5.060945, 6.669073, 12.122138], [7.280184, 5.074855, 12.12387], [3.871405, 0.530707, 12.12387], [6.090644, -1.063513, 12.122138], [5.575795, 2.80278, 12.046163], [4.182865, -1.376009, 10.142908], [9.185892, 5.330749, 10.143075], [5.831792, 0.842897, 10.141046], [5.319797, 4.762663, 10.141046], [1.965697, 0.274812, 10.143075], [6.089812, -1.068855, 8.165848], [8.361654, -2.768938, 8.237387], [5.061777, 6.674414, 8.165848], [7.281106, 5.072295, 8.159265], [3.870483, 0.533267, 8.159265], [5.262204, 4.712335, 6.261177], [1.913264, 0.341629, 6.26056], [4.182865, -1.376009, 5.907013], [9.238325, 5.263933, 6.26056], [5.889385, 0.893227, 6.261177]]}, "relaxed_by_dft_angstrom": {"symbols": ["Pt", "Pt", "Pt", "Pt", "Pt", "Pt", "Pt", "Pt", "Pt", "Pt", "Pt", "Pt", "Pt", "Pt", "Pt", "Pt", "Pt", "Pt", "Pt", "Pt", "Pt", "Pt", "Pt", "Pt", "Pt", "Pt", "Pt", "Pt", "Pt", "Pt", "Pt", "Pt", "Pt", "Pt", "Pt", "Pt", "Pt", "Pt", "Pt", "Pt", "Pt", "Pt", "Pt", "Pt", "Pt", "Pt", "Pt", "Pt", "Pt", "Pt", "Pt", "Pt", "Pt", "Pt", "Pt", "Pt", "Pt", "Pt", "Pt", "Pt", "Pt", "Pt", "Pt", "Pt", "Pt", "Pt", "Pt", "Pt", "Pt", "Pt", "Pt", "Pt", "Pd", "Pt", "Pt", "Pt", "Pt", "Pt", "Pt", "Pt", "Pt", "Pt", "Pt", "Pt", "Pt", "Pt", "Pt", "Pt", "Pt", "Pt", "Pt", "Pt", "Pt", "Pt", "Pt", "Pt", "Pt", "Pt", "Pt", "Pt"], "cell": [[8.357578, -2.785859, 0.0], [2.785859, 8.357578, 0.0], [0.0, 0.0, 20.254744]], "positions": [[8.420044, 2.812467, 16.38784], [2.731545, 2.793094, 16.38784], [2.800373, 5.530123, 16.388473], [5.575795, 2.80278, 16.035664], [8.351216, 0.075438, 16.388473], [9.752741, 4.250847, 18.288951], [4.238438, 4.19662, 18.290914], [6.913151, 1.40894, 18.290914], [1.398848, 1.354714, 18.288951], [1.397006, 4.19571, 18.36531], [8.361654, -2.768938, 0.016857], [8.374985, -0.00649, 0.013163], [8.339549, 2.791554, 0.01671], [2.812041, 2.814007, 0.01671], [2.776604, 5.612051, 0.013163], [1.39682, 1.356248, 1.997177], [9.754584, 1.409851, 1.920355], [9.754769, 4.249313, 1.997177], [4.236924, 4.19785, 1.996228], [6.914665, 1.407711, 1.996228], [2.720502, 2.788942, 3.899321], [2.814418, 5.521576, 3.898625], [8.361654, -2.768938, 4.252631], [8.337171, 0.083985, 3.898625], [8.431087, 2.816619, 3.899321], [3.112041, 6.465371, 14.024149], [8.039548, -0.85981, 14.024149], [7.484169, 3.126762, 14.024434], [9.754584, 1.409851, 14.379779], [3.66742, 2.478799, 14.024434], [7.847869, 1.098391, 12.12387], [1.709501, 2.287931, 12.122138], [9.442088, 3.31763, 12.122138], [3.30372, 4.50717, 12.12387], [8.361654, -2.768938, 12.04714], [9.754584, 1.409851, 10.142908], [3.615912, 2.546783, 10.141046], [3.047826, 6.412878, 10.143075], [8.103764, -0.807317, 10.143075], [7.535677, 3.058778, 10.141046], [3.30628, 4.508092, 8.159265], [5.575795, 2.80278, 8.231957], [7.845309, 1.097469, 8.159265], [1.70416, 2.288763, 8.165848], [9.44743, 3.316798, 8.165848], [8.036947, -0.85975, 6.26056], [7.485348, 3.116371, 6.261177], [9.754584, 1.409851, 5.907013], [3.666241, 2.48919, 6.261177], [3.114642, 6.465311, 6.26056], [2.848452, 0.027359, 16.388473], [8.303137, 5.578202, 16.388473], [5.585481, -0.041469, 16.38784], [8.361654, -2.768938, 16.03303], [5.566108, 5.64703, 16.38784], [4.181955, 1.465424, 18.290914], [7.023861, -1.374166, 18.288951], [4.127728, 6.979727, 18.288951], [6.969635, 4.140137, 18.290914], [4.182865, -1.376009, 18.36531], [5.575795, 2.80278, 0.023257], [5.587021, 5.566534, 0.01671], [2.766524, 0.00359, 0.013163], [8.385065, 5.601971, 0.013163], [5.564568, 0.039026, 0.01671], [6.970864, 4.141651, 1.996228], [4.182865, -1.376009, 1.920355], [4.180725, 1.46391, 1.996228], [7.022327, -1.376194, 1.997177], [4.129262, 6.981755, 1.997177], [8.29459, 5.564157, 3.898625], [5.589633, -0.052512, 3.899321], [5.575795, 2.80278, 4.227864], [5.561956, 5.658073, 3.899321], [2.856999, 0.041404, 3.898625], [5.899776, 0.894406, 14.024434], [5.251813, 4.711155, 14.024434], [1.913204, 0.339027, 14.024149], [4.182865, -1.376009, 14.379779], [9.238385, 5.266534, 14.024149], [5.060945, 6.669074, 12.122138], [7.280184, 5.074855, 12.12387], [3.871405, 0.530706, 12.12387], [6.090644, -1.063513, 12.122138], [5.575795, 2.80278, 12.046163], [4.182865, -1.376009, 10.142908], [9.185892, 5.330749, 10.143075], [5.831792, 0.842898, 10.141046], [5.319797, 4.762663, 10.141046], [1.965697, 0.274811, 10.143075], [6.089812, -1.068855, 8.165848], [8.361654, -2.768938, 8.237387], [5.061777, 6.674415, 8.165848], [7.281106, 5.072295, 8.159265], [3.870483, 0.533266, 8.159265], [5.262204, 4.712334, 6.261177], [1.913264, 0.341628, 6.26056], [4.182865, -1.376009, 5.907013], [9.238325, 5.263933, 6.26056], [5.889385, 0.893227, 6.261177]]}}, {"cell": "Σ5(100) twist boundary with one Pd", "site": "in place of one Pt, 0.0 Å from site 3, with like sites only 2.73 Å apart, 12 neighbours at 2.73–2.96 Å and the next at 3.85", "energy_from_the_grain_eV": -0.009, "k_mesh": [4, 4, 2], "energy_eV": -1248121.5694184043, "stress_GPa": [[2.5128, -0.0161, -0.0143], [-0.0161, 2.4863, -0.0069], [-0.0143, -0.0069, -0.8985]], "total_site_moment_bohr_magnetons": 0.0, "start_made_by": "relaxation in the learned potential PET-OMat", "start_angstrom": {"symbols": ["Pt", "Pt", "Pt", "Pt", "Pt", "Pt", "Pt", "Pt", "Pt", "Pt", "Pt", "Pt", "Pt", "Pt", "Pt", "Pt", "Pt", "Pt", "Pt", "Pt", "Pt", "Pt", "Pt", "Pt", "Pt", "Pt", "Pt", "Pt", "Pt", "Pt", "Pt", "Pt", "Pt", "Pt", "Pt", "Pt", "Pt", "Pt", "Pt", "Pt", "Pt", "Pt", "Pt", "Pt", "Pt", "Pt", "Pt", "Pt", "Pt", "Pt", "Pt", "Pt", "Pt", "Pt", "Pt", "Pt", "Pt", "Pt", "Pt", "Pt", "Pt", "Pt", "Pt", "Pt", "Pt", "Pt", "Pt", "Pt", "Pd", "Pt", "Pt", "Pt", "Pt", "Pt", "Pt", "Pt", "Pt", "Pt", "Pt", "Pt", "Pt", "Pt", "Pt", "Pt", "Pt", "Pt", "Pt", "Pt", "Pt", "Pt", "Pt", "Pt", "Pt", "Pt", "Pt", "Pt", "Pt", "Pt", "Pt", "Pt"], "cell": [[8.357578, -2.785859, 0.0], [2.785859, 8.357578, 0.0], [0.0, 0.0, 20.254744]], "positions": [[8.420788, 2.811355, 16.387515], [2.729865, 2.790831, 16.387414], [2.797631, 5.528488, 16.387129], [5.577068, 2.801765, 16.035817], [8.34886, 0.074684, 16.390686], [9.751175, 4.251404, 18.29183], [4.235627, 4.196129, 18.291403], [6.911832, 1.404146, 18.293039], [1.394909, 1.352385, 18.291831], [1.400113, 4.197822, 18.362795], [8.356365, -2.768904, 0.018082], [8.369468, -0.007896, 0.013381], [8.336633, 2.788797, 0.015165], [2.808463, 2.811496, 0.016841], [2.772676, 5.610743, 0.018926], [1.394148, 1.358725, 1.995935], [9.745174, 1.399461, 1.919881], [9.742358, 4.24898, 1.994654], [4.233704, 4.198259, 1.995627], [6.912802, 1.40286, 1.99734], [2.728443, 2.79374, 3.895152], [2.793387, 5.532225, 3.895829], [8.357103, -2.766472, 4.249849], [8.348814, 0.080025, 3.896931], [8.417221, 2.812958, 3.896533], [3.115904, 6.465784, 14.025092], [8.041216, -0.861013, 14.025677], [7.485591, 3.126809, 14.024406], [9.755654, 1.408389, 14.381513], [3.672093, 2.479682, 14.025135], [7.851069, 1.096899, 12.123851], [1.7127, 2.288833, 12.124459], [9.44522, 3.31595, 12.124248], [3.307022, 4.508154, 12.124108], [8.363904, -2.769379, 12.047192], [9.757417, 1.409362, 10.142757], [3.618498, 2.545998, 10.142585], [3.049516, 6.413998, 10.142943], [8.108274, -0.809047, 10.142153], [7.539439, 3.059391, 10.142533], [3.307881, 4.508536, 8.162422], [5.578331, 2.802793, 8.236828], [7.851955, 1.096136, 8.161324], [1.713451, 2.288068, 8.160705], [9.444484, 3.318177, 8.161652], [8.041928, -0.859834, 6.256706], [7.48662, 3.127405, 6.261203], [9.759886, 1.414703, 5.913155], [3.669824, 2.48239, 6.257757], [3.114665, 6.465178, 6.261386], [2.848166, 0.027151, 16.388839], [8.30358, 5.578774, 16.390088], [5.585361, -0.042416, 16.389533], [8.361692, -2.770182, 16.035729], [5.562894, 5.650458, 16.38799], [4.176745, 1.465909, 18.28831], [7.020719, -1.375988, 18.296656], [4.129104, 6.97595, 18.288448], [6.964325, 4.135192, 18.284676], [4.18252, -1.377108, 18.369279], [5.574712, 2.800771, 0.017841], [5.582811, 5.567801, 0.01749], [2.765538, 0.005156, 0.019753], [8.378165, 5.598104, 0.014948], [5.563987, 0.035007, 0.020308], [6.969402, 4.147702, 1.995721], [4.181639, -1.375905, 1.920325], [4.188999, 1.46197, 1.997215], [7.020368, -1.379359, 1.998142], [4.111888, 6.988655, 1.99699], [8.296077, 5.577692, 3.894721], [5.581277, -0.039476, 3.8962], [5.575411, 2.805175, 4.250399], [5.557975, 5.654422, 3.892682], [2.843009, 0.03092, 3.892574], [5.90165, 0.892582, 14.025051], [5.256193, 4.71203, 14.02491], [1.915898, 0.340071, 14.023805], [4.184341, -1.375642, 14.379912], [9.240952, 5.26596, 14.025294], [5.065028, 6.669637, 12.122983], [7.284425, 5.074532, 12.123034], [3.87427, 0.531063, 12.12266], [6.092965, -1.06358, 12.122804], [5.578854, 2.802062, 12.046522], [4.186125, -1.375757, 10.141863], [9.190156, 5.331569, 10.141931], [5.836279, 0.841925, 10.141122], [5.32194, 4.763752, 10.142442], [1.967705, 0.273903, 10.142137], [6.092377, -1.063353, 8.159668], [8.363651, -2.768941, 8.236338], [5.065574, 6.669411, 8.161629], [7.284379, 5.07537, 8.160886], [3.873717, 0.531477, 8.15973], [5.256427, 4.714686, 6.257997], [1.915068, 0.339063, 6.259923], [4.184569, -1.373466, 5.899252], [9.240007, 5.269066, 6.256402], [5.904395, 0.895541, 6.260004]]}, "relaxed_by_dft_angstrom": {"symbols": ["Pt", "Pt", "Pt", "Pt", "Pt", "Pt", "Pt", "Pt", "Pt", "Pt", "Pt", "Pt", "Pt", "Pt", "Pt", "Pt", "Pt", "Pt", "Pt", "Pt", "Pt", "Pt", "Pt", "Pt", "Pt", "Pt", "Pt", "Pt", "Pt", "Pt", "Pt", "Pt", "Pt", "Pt", "Pt", "Pt", "Pt", "Pt", "Pt", "Pt", "Pt", "Pt", "Pt", "Pt", "Pt", "Pt", "Pt", "Pt", "Pt", "Pt", "Pt", "Pt", "Pt", "Pt", "Pt", "Pt", "Pt", "Pt", "Pt", "Pt", "Pt", "Pt", "Pt", "Pt", "Pt", "Pt", "Pt", "Pt", "Pd", "Pt", "Pt", "Pt", "Pt", "Pt", "Pt", "Pt", "Pt", "Pt", "Pt", "Pt", "Pt", "Pt", "Pt", "Pt", "Pt", "Pt", "Pt", "Pt", "Pt", "Pt", "Pt", "Pt", "Pt", "Pt", "Pt", "Pt", "Pt", "Pt", "Pt", "Pt"], "cell": [[8.357578, -2.785859, 0.0], [2.785859, 8.357578, 0.0], [0.0, 0.0, 20.254744]], "positions": [[8.420788, 2.811355, 16.387515], [2.729865, 2.790831, 16.387414], [2.797631, 5.528488, 16.387129], [5.577068, 2.801765, 16.035817], [8.34886, 0.074684, 16.390686], [9.751175, 4.251404, 18.29183], [4.235627, 4.196129, 18.291403], [6.911832, 1.404146, 18.293039], [1.394909, 1.352385, 18.291831], [1.400113, 4.197822, 18.362795], [8.356365, -2.768904, 0.018082], [8.369468, -0.007896, 0.013381], [8.336633, 2.788797, 0.015165], [2.808463, 2.811496, 0.016841], [2.772676, 5.610743, 0.018926], [1.394148, 1.358725, 1.995935], [9.745174, 1.399461, 1.919881], [9.742358, 4.24898, 1.994654], [4.233704, 4.198259, 1.995627], [6.912802, 1.40286, 1.99734], [2.728443, 2.79374, 3.895152], [2.793387, 5.532225, 3.895829], [8.357103, -2.766472, 4.249849], [8.348814, 0.080025, 3.896931], [8.417221, 2.812958, 3.896533], [3.115904, 6.465784, 14.025092], [8.041216, -0.861013, 14.025677], [7.485591, 3.126809, 14.024406], [9.755654, 1.408389, 14.381513], [3.672093, 2.479682, 14.025135], [7.851069, 1.096899, 12.123851], [1.7127, 2.288833, 12.124459], [9.44522, 3.31595, 12.124248], [3.307022, 4.508154, 12.124108], [8.363904, -2.769379, 12.047192], [9.757417, 1.409362, 10.142757], [3.618498, 2.545998, 10.142585], [3.049516, 6.413998, 10.142943], [8.108274, -0.809047, 10.142153], [7.539439, 3.059391, 10.142533], [3.307881, 4.508536, 8.162422], [5.578331, 2.802793, 8.236828], [7.851955, 1.096136, 8.161324], [1.713451, 2.288068, 8.160705], [9.444484, 3.318177, 8.161652], [8.041928, -0.859834, 6.256706], [7.48662, 3.127405, 6.261203], [9.759886, 1.414703, 5.913155], [3.669824, 2.48239, 6.257757], [3.114665, 6.465178, 6.261386], [2.848166, 0.027151, 16.388839], [8.30358, 5.578774, 16.390088], [5.585361, -0.042416, 16.389533], [8.361692, -2.770182, 16.035729], [5.562894, 5.650458, 16.38799], [4.176745, 1.465909, 18.28831], [7.020719, -1.375988, 18.296656], [4.129104, 6.97595, 18.288448], [6.964325, 4.135192, 18.284676], [4.18252, -1.377108, 18.369279], [5.574712, 2.800771, 0.017841], [5.582811, 5.567801, 0.01749], [2.765538, 0.005156, 0.019753], [8.378165, 5.598104, 0.014948], [5.563987, 0.035007, 0.020308], [6.969402, 4.147702, 1.995721], [4.181639, -1.375905, 1.920325], [4.188999, 1.46197, 1.997215], [7.020368, -1.379359, 1.998142], [4.111888, 6.988655, 1.99699], [8.296077, 5.577692, 3.894721], [5.581277, -0.039476, 3.8962], [5.575411, 2.805175, 4.250399], [5.557975, 5.654422, 3.892682], [2.843009, 0.03092, 3.892574], [5.90165, 0.892582, 14.025051], [5.256193, 4.71203, 14.02491], [1.915898, 0.340071, 14.023805], [4.184341, -1.375642, 14.379912], [9.240952, 5.26596, 14.025294], [5.065028, 6.669637, 12.122983], [7.284425, 5.074532, 12.123034], [3.87427, 0.531063, 12.12266], [6.092965, -1.06358, 12.122804], [5.578854, 2.802062, 12.046522], [4.186125, -1.375757, 10.141863], [9.190156, 5.331569, 10.141931], [5.836279, 0.841925, 10.141122], [5.32194, 4.763752, 10.142442], [1.967705, 0.273903, 10.142137], [6.092377, -1.063353, 8.159668], [8.363651, -2.768941, 8.236338], [5.065574, 6.669411, 8.161629], [7.284379, 5.07537, 8.160886], [3.873717, 0.531477, 8.15973], [5.256427, 4.714686, 6.257997], [1.915068, 0.339063, 6.259923], [4.184569, -1.373466, 5.899252], [9.240007, 5.269066, 6.256402], [5.904395, 0.895541, 6.260004]]}}, {"cell": "Σ5(100) twist boundary with one Pd", "site": "in place of one Pt, 0.0 Å from site 4, 12 neighbours at 2.76 Å and the next at 3.95", "energy_from_the_grain_eV": 0.047, "k_mesh": [4, 4, 2], "energy_eV": -1248121.5132703127, "stress_GPa": [[2.5401, -0.0, -0.0], [-0.0, 2.5401, -0.0], [-0.0, -0.0, -0.9263]], "total_site_moment_bohr_magnetons": 0.0, "start_made_by": "relaxation in the learned potential PET-OMat", "start_angstrom": {"symbols": ["Pt", "Pt", "Pt", "Pt", "Pt", "Pt", "Pt", "Pt", "Pt", "Pt", "Pd", "Pt", "Pt", "Pt", "Pt", "Pt", "Pt", "Pt", "Pt", "Pt", "Pt", "Pt", "Pt", "Pt", "Pt", "Pt", "Pt", "Pt", "Pt", "Pt", "Pt", "Pt", "Pt", "Pt", "Pt", "Pt", "Pt", "Pt", "Pt", "Pt", "Pt", "Pt", "Pt", "Pt", "Pt", "Pt", "Pt", "Pt", "Pt", "Pt", "Pt", "Pt", "Pt", "Pt", "Pt", "Pt", "Pt", "Pt", "Pt", "Pt", "Pt", "Pt", "Pt", "Pt", "Pt", "Pt", "Pt", "Pt", "Pt", "Pt", "Pt", "Pt", "Pt", "Pt", "Pt", "Pt", "Pt", "Pt", "Pt", "Pt", "Pt", "Pt", "Pt", "Pt", "Pt", "Pt", "Pt", "Pt", "Pt", "Pt", "Pt", "Pt", "Pt", "Pt", "Pt", "Pt", "Pt", "Pt", "Pt", "Pt"], "cell": [[8.357578, -2.785859, 0.0], [2.785859, 8.357578, 0.0], [0.0, 0.0, 20.254744]], "positions": [[8.418411, 2.811096, 16.385595], [2.733178, 2.794465, 16.385595], [2.800561, 5.531916, 16.392445], [5.575795, 2.80278, 16.034177], [8.351029, 0.073645, 16.392445], [9.754809, 4.253075, 18.291928], [4.235804, 4.196882, 18.290793], [6.915786, 1.408679, 18.290793], [1.39678, 1.352485, 18.291928], [1.397006, 4.19571, 18.368114], [8.361654, -2.768938, 0.01531], [8.373816, -0.004463, 0.01531], [8.345626, 2.803092, 0.01531], [2.805963, 2.802469, 0.01531], [2.777773, 5.610024, 0.01531], [1.39678, 1.352485, 1.993437], [9.754584, 1.409851, 1.917251], [9.754809, 4.253075, 1.993437], [4.235804, 4.196882, 1.994572], [6.915786, 1.408679, 1.994572], [2.733178, 2.794465, 3.899769], [2.800561, 5.531916, 3.892919], [8.361654, -2.768938, 4.241909], [8.351029, 0.073645, 3.892919], [8.418411, 2.811096, 3.899769], [3.112765, 6.465839, 14.027036], [8.038824, -0.860279, 14.027036], [7.484145, 3.124839, 14.023158], [9.754584, 1.409851, 14.380941], [3.667444, 2.480722, 14.023158], [7.847497, 1.096635, 12.123234], [1.708833, 2.288794, 12.124483], [9.442757, 3.316766, 12.124483], [3.304092, 4.508925, 12.123234], [8.361654, -2.768938, 12.048762], [9.754584, 1.409851, 10.142682], [3.614149, 2.546037, 10.142682], [3.046545, 6.414578, 10.142682], [8.105045, -0.809016, 10.142682], [7.537441, 3.059524, 10.142682], [3.304092, 4.508925, 8.16213], [5.575795, 2.80278, 8.240026], [7.847497, 1.096635, 8.16213], [1.708833, 2.288794, 8.160882], [9.442757, 3.316766, 8.160882], [8.038824, -0.860279, 6.258329], [7.484145, 3.124839, 6.262207], [9.754584, 1.409851, 5.904423], [3.667444, 2.480722, 6.262207], [3.112765, 6.465839, 6.258329], [2.846659, 0.027546, 16.392445], [8.304931, 5.578014, 16.392445], [5.58411, -0.039836, 16.385595], [8.361654, -2.768938, 16.043456], [5.56748, 5.645396, 16.385595], [4.181693, 1.462789, 18.290793], [7.02609, -1.376234, 18.291928], [4.125499, 6.981794, 18.291928], [6.969896, 4.142772, 18.290793], [4.182865, -1.376009, 18.368114], [5.575795, 2.80278, 0.01531], [5.575483, 5.572613, 0.01531], [2.768552, 0.004759, 0.01531], [8.383038, 5.600802, 0.01531], [5.576108, 0.032948, 0.01531], [6.969896, 4.142772, 1.994572], [4.182865, -1.376009, 1.917251], [4.181693, 1.462789, 1.994572], [7.02609, -1.376234, 1.993437], [4.125499, 6.981794, 1.993437], [8.304931, 5.578014, 3.892919], [5.58411, -0.039836, 3.899769], [5.575795, 2.80278, 4.251188], [5.56748, 5.645396, 3.899769], [2.846659, 0.027546, 3.892919], [5.897853, 0.89443, 14.023158], [5.253736, 4.711132, 14.023158], [1.912736, 0.339752, 14.027036], [4.182865, -1.376009, 14.380941], [9.238853, 5.26581, 14.027036], [5.061808, 6.669741, 12.124483], [7.28194, 5.074483, 12.123234], [3.86965, 0.531079, 12.123234], [6.089781, -1.064181, 12.124483], [5.575795, 2.80278, 12.045338], [4.182865, -1.376009, 10.142682], [9.187592, 5.33203, 10.142682], [5.832538, 0.841133, 10.142682], [5.319051, 4.764426, 10.142682], [1.963997, 0.273531, 10.142682], [6.089781, -1.064181, 8.160882], [8.361654, -2.768938, 8.236603], [5.061808, 6.669741, 8.160882], [7.28194, 5.074483, 8.16213], [3.86965, 0.531079, 8.16213], [5.253736, 4.711132, 6.262207], [1.912736, 0.339752, 6.258329], [4.182865, -1.376009, 5.904423], [9.238853, 5.26581, 6.258329], [5.897853, 0.89443, 6.262207]]}, "relaxed_by_dft_angstrom": {"symbols": ["Pt", "Pt", "Pt", "Pt", "Pt", "Pt", "Pt", "Pt", "Pt", "Pt", "Pd", "Pt", "Pt", "Pt", "Pt", "Pt", "Pt", "Pt", "Pt", "Pt", "Pt", "Pt", "Pt", "Pt", "Pt", "Pt", "Pt", "Pt", "Pt", "Pt", "Pt", "Pt", "Pt", "Pt", "Pt", "Pt", "Pt", "Pt", "Pt", "Pt", "Pt", "Pt", "Pt", "Pt", "Pt", "Pt", "Pt", "Pt", "Pt", "Pt", "Pt", "Pt", "Pt", "Pt", "Pt", "Pt", "Pt", "Pt", "Pt", "Pt", "Pt", "Pt", "Pt", "Pt", "Pt", "Pt", "Pt", "Pt", "Pt", "Pt", "Pt", "Pt", "Pt", "Pt", "Pt", "Pt", "Pt", "Pt", "Pt", "Pt", "Pt", "Pt", "Pt", "Pt", "Pt", "Pt", "Pt", "Pt", "Pt", "Pt", "Pt", "Pt", "Pt", "Pt", "Pt", "Pt", "Pt", "Pt", "Pt", "Pt"], "cell": [[8.357578, -2.785859, 0.0], [2.785859, 8.357578, 0.0], [0.0, 0.0, 20.254744]], "positions": [[8.418411, 2.811096, 16.385595], [2.733178, 2.794465, 16.385595], [2.800561, 5.531916, 16.392445], [5.575795, 2.80278, 16.034177], [8.351029, 0.073645, 16.392445], [9.754809, 4.253076, 18.291928], [4.235803, 4.196882, 18.290793], [6.915786, 1.408679, 18.290793], [1.39678, 1.352485, 18.291928], [1.397006, 4.19571, 18.368114], [8.361654, -2.768938, 0.01531], [8.373816, -0.004463, 0.01531], [8.345627, 2.803092, 0.01531], [2.805963, 2.802468, 0.01531], [2.777773, 5.610024, 0.01531], [1.39678, 1.352485, 1.993437], [9.754584, 1.409851, 1.917251], [9.754809, 4.253076, 1.993437], [4.235803, 4.196882, 1.994572], [6.915786, 1.408679, 1.994572], [2.733178, 2.794465, 3.899769], [2.800561, 5.531916, 3.892919], [8.361654, -2.768938, 4.241909], [8.351029, 0.073645, 3.892919], [8.418411, 2.811096, 3.899769], [3.112765, 6.465839, 14.027036], [8.038824, -0.860278, 14.027036], [7.484145, 3.124839, 14.023158], [9.754584, 1.409851, 14.380941], [3.667444, 2.480722, 14.023158], [7.847497, 1.096635, 12.123234], [1.708833, 2.288794, 12.124483], [9.442756, 3.316767, 12.124483], [3.304092, 4.508925, 12.123234], [8.361654, -2.768938, 12.048762], [9.754584, 1.409851, 10.142682], [3.614148, 2.546037, 10.142682], [3.046545, 6.414578, 10.142682], [8.105044, -0.809017, 10.142682], [7.537441, 3.059524, 10.142682], [3.304092, 4.508925, 8.16213], [5.575795, 2.80278, 8.240026], [7.847497, 1.096635, 8.16213], [1.708833, 2.288794, 8.160882], [9.442756, 3.316767, 8.160882], [8.038824, -0.860278, 6.258329], [7.484145, 3.124839, 6.262207], [9.754584, 1.409851, 5.904423], [3.667444, 2.480722, 6.262207], [3.112765, 6.465839, 6.258329], [2.846659, 0.027546, 16.392445], [8.30493, 5.578014, 16.392445], [5.58411, -0.039836, 16.385595], [8.361654, -2.768938, 16.043456], [5.567479, 5.645397, 16.385595], [4.181693, 1.462789, 18.290793], [7.02609, -1.376234, 18.291928], [4.125499, 6.981795, 18.291928], [6.969896, 4.142772, 18.290793], [4.182865, -1.376009, 18.368114], [5.575795, 2.80278, 0.01531], [5.575483, 5.572612, 0.01531], [2.768551, 0.004759, 0.01531], [8.383038, 5.600802, 0.01531], [5.576107, 0.032948, 0.01531], [6.969896, 4.142772, 1.994572], [4.182865, -1.376009, 1.917251], [4.181693, 1.462789, 1.994572], [7.02609, -1.376234, 1.993437], [4.125499, 6.981795, 1.993437], [8.30493, 5.578014, 3.892919], [5.58411, -0.039836, 3.899769], [5.575795, 2.80278, 4.251188], [5.567479, 5.645397, 3.899769], [2.846659, 0.027546, 3.892919], [5.897853, 0.89443, 14.023158], [5.253736, 4.711131, 14.023158], [1.912736, 0.339751, 14.027036], [4.182865, -1.376009, 14.380941], [9.238853, 5.26581, 14.027036], [5.061808, 6.669742, 12.124483], [7.28194, 5.074483, 12.123234], [3.86965, 0.531078, 12.123234], [6.089781, -1.064181, 12.124483], [5.575795, 2.80278, 12.045338], [4.182865, -1.376009, 10.142682], [9.187592, 5.33203, 10.142682], [5.832538, 0.841134, 10.142682], [5.319051, 4.764427, 10.142682], [1.963997, 0.273531, 10.142682], [6.089781, -1.064181, 8.160882], [8.361654, -2.768938, 8.236603], [5.061808, 6.669742, 8.160882], [7.28194, 5.074483, 8.16213], [3.86965, 0.531078, 8.16213], [5.253736, 4.711131, 6.262207], [1.912736, 0.339751, 6.258329], [4.182865, -1.376009, 5.904423], [9.238853, 5.26581, 6.258329], [5.897853, 0.89443, 6.262207]]}}], "run_times": ["r²SCAN equation of state in the DFT code (1 atoms): 10 s on 16 vCPUs (Intel Xeon).", "vibrations with the learned potential PET-OMat (108 atoms): 93 s on 16 vCPUs (AMD EPYC).", "search for sites, and vibrations, with the learned potential PET-OMat, 4 runs (88 to 108 atoms): 114 to 230 s each on 16 vCPUs (AMD EPYC, Intel Xeon).", "r²SCAN relaxation, 13 runs (88 to 108 atoms): 51 to 477 s each on 16 vCPUs (AMD EPYC, Intel Xeon).", "search for the boundary's structure with the learned potential PET-OMat, 3 runs (88 to 100 atoms): 73 to 100 s each on 16 vCPUs (AMD EPYC).", "r²SCAN relaxation (100 atoms): 280 s on 60 vCPUs (AMD EPYC)."]}